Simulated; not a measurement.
{"material": "Rh in Mo at 400 K", "family": "solutes at the grain boundaries of liners, plugs and other chip metals", "design": {"metal": "Mo", "solute": "Rh", "kelvin": 400}, "subject": "A solute's segregation to high-angle grain boundaries of a metal", "method": "The DFT code: r²SCAN with PAW at 420 eV and Gaussian smearing of 0.2 eV, extrapolated to none, with spin where the host is Co, and a starting spin on solutes that may keep one. One solute lies in a crystal of 96 to 128 atoms, or at one of three high-angle boundaries in a periodic bicrystal of 80 to 112. The learned potential PET-OMat (or PET-MAD, for Ti, and for O and F in Co, Mo and W) picks up to four sites at each, and DFT relaxes them. The boundaries' widths, the harmonic vibrations and the thermal expansion come from such a potential. White and Coghlan's isotherm combines the sites. Each energy is corrected, from DFT's stress, for the strain that the cell would release if the grain could swell or the boundary widen. The boundary's stiffness is the potential's.", "check_against_measurements": {"summary": "No usable free energy of one solute was found measured in any of these metals, so the checks are on others. On fourteen pairs in Cu, Ni, Al, Pt and Nb, the change between two solutes was 0.28 eV off, against 0.46 for predicting no change, and on ten in Fe it was 0.55 against 0.35, mostly since P and S were 1.1 and 0.7 eV too strong, with nearly every large change in the right direction. The measured values were about 0.6 of ours, so the error grows with the strength. Four pairs in hcp metals were checked, which is too few for a verdict. Ca and Y in Mg (−0.37 and −0.25 eV) were near the −0.32 and −0.27 that we derived from single boundaries' profiles (Mouhib 2024, whose own value from the peak is about −0.16, and Robson 2016). Co and Cr in Zr were too strong by 1.2 and 0.5 eV, against tracer diffusion's −0.07 and 0 (Corvalán Moya 2007), and the cause is unchecked. In an as-grown Ru film, which needn't be at equilibrium, one impurity that segregates in our calculation wasn't enriched at the boundaries (Wang and co-workers). Nothing checks the deepest site or the added volume, and the clean boundaries' energies, which the reports print, failed a check against hot metals, by threefold in W and Mo.", "properties": {"free energy of segregation to the boundaries": {"bar": "unchecked", "least_change_taken_as_resolved": "0.7 eV"}}, "failed": {"a clean boundary's energy": "an error in a change of 0.60 in the logarithm, against a bar of 0.30 and 0.50 for predicting no change"}}, "limits": "Three ordered boundaries stand for a polycrystal's. The sites fill independently, so solutes neither attract nor repel one another, beyond their own images 5 to 10 Å away. Whether the solute would dissolve or precipitate isn't tested. A site is set aside if the boundary rebuilds around it and stays so without the solute. In the small cell one grain can slide about 1 Å towards a solute. Such sites are kept, and their number is rough. A solute with no preference comes out near −0.05 eV, since the sites that are counted can make several monolayers. The boundaries in Ti, hcp Co and Au include twins or other boundaries of low energy, since some that are more general rebuild in the potential. r²SCAN in the DFT code gives hcp Co a fault of −75 mJ/m², against a measured 27 (Korner 1983), and magnetises Pd, which is held nonmagnetic here. The causes are unchecked. A solute with spin starts from one state in each cell, and no lower one is sought. In test cells of non-magnetic metals, of which only Cu's had a grain boundary, other starts lowered none by more than 0.13 eV, except Co in Au (0.7 eV). At the twist boundaries of Ti and hcp Co, the k-mesh lacks some of the cell's symmetry along its long axis, which the DFT code may warn of. The effect wasn't measured.", "values": [{"property": "volume that one dissolved atom adds", "value": -1.687, "unit": "Å³"}, {"property": "free energy of segregation to the boundaries", "value": -1.289, "unit": "eV"}, {"property": "segregation energy at the deepest site that was calculated", "value": -1.75, "unit": "eV"}], "free_energy_of_segregation_eV_by_kelvin": {"400": -1.289, "500": -1.254, "600": -1.221, "700": -1.19, "800": -1.158, "900": -1.127}, "report": "Mo is bcc here, with a = 3.151 Å and a bulk modulus of 271 GPa.\nIn the grain, Rh (in place of one Mo, 14 neighbours at 2.76–3.10 Å and the next at 4.45) changes the volume by -1.69 Å³, or -11% of one Mo atom's. The learned potential PET-OMat relaxed that cell, and r²SCAN relaxed it further.\nThe energy to move one Rh from the grain to each site, without vibrations, so that a negative one attracts it. The learned potential PET-OMat picked and first relaxed these sites, and r²SCAN in the DFT code relaxed them further wherever its forces asked for that. A site's number names a place in that clean boundary, and is the same for every solute in this metal. Its count can take in other sites that are nearly alike.\n  Σ3(111) tilt, clean 2.05 J/m² at 0 K:\n    -1.33 eV, counted as 11.6 sites/nm² (in place of one Mo, 0.2 Å from site 1, with like sites only 2.45 Å apart, 11 neighbours at 2.46–3.01 Å and the next at 4.08)\n    -1.14 eV, counted as 5.8 sites/nm² (in place of one Mo, 0.0 Å from site 3, 14 neighbours at 2.76–3.28 Å and the next at 4.44)\n    -0.75 eV, counted as 5.8 sites/nm² (interstitial, 11 neighbours at 2.34–2.91 Å and the next at 3.88)\n  Σ5(310) tilt, clean 1.83 J/m² at 0 K:\n    -0.87 eV, counted as 12.7 sites/nm² (in place of one Mo, 0.1 Å from site 2, with like sites only 2.54 Å apart, 13 neighbours at 2.52–3.46 Å and the next at 4.05)\n    -0.77 eV, counted as 6.4 sites/nm² (in place of one Mo, 0.2 Å from site 1, 14 neighbours at 2.59–3.38 Å and the next at 4.01)\n    -0.60 eV, counted as 12.7 sites/nm² (in place of one Mo, 0.1 Å from site 3, 13 neighbours at 2.65–3.19 Å and the next at 4.13)\n  Σ5(210) tilt, clean 2.24 J/m² at 0 K:\n    -1.75 eV, counted as 4.5 sites/nm² (in place of one Mo, 0.2 Å from site 1, 12 neighbours at 2.52–3.15 Å and the next at 4.16)\n    -1.51 eV, counted as 4.5 sites/nm² (in place of one Mo, 0.2 Å from site 4, 12 neighbours at 2.50–3.25 Å and the next at 3.85)\n    -1.51 eV, counted as 4.5 sites/nm² (in place of one Mo, 0.2 Å from site 3, 12 neighbours at 2.51–3.24 Å and the next at 3.85)\nTo the three boundaries together, at 400 K and a quarter of a monolayer, the free energy of segregation is -1.29 eV. It would be -1.45 without the vibrations and thermal expansion, which are the learned potential's, on the structures that it relaxed.", "cells": [{"cell": "clean grain", "k_mesh": [6, 6, 6], "energy_eV": -635852.1504372944, "stress_GPa": [[0.0661, 0.0, -0.0], [0.0, 0.0661, 0.0], [-0.0, 0.0, 0.0661]], "total_site_moment_bohr_magnetons": 0.0, "start_made_by": "the ideal lattice", "start_angstrom": {"symbols": ["Mo", "Mo", "Mo", "Mo", "Mo", "Mo", "Mo", "Mo", "Mo", "Mo", "Mo", "Mo", "Mo", "Mo", "Mo", "Mo", "Mo", "Mo", "Mo", "Mo", "Mo", "Mo", "Mo", "Mo", "Mo", "Mo", "Mo", "Mo", "Mo", "Mo", "Mo", "Mo", "Mo", "Mo", "Mo", "Mo", "Mo", "Mo", "Mo", "Mo", "Mo", "Mo", "Mo", "Mo", "Mo", "Mo", "Mo", "Mo", "Mo", "Mo", "Mo", "Mo", "Mo", "Mo", "Mo", "Mo", "Mo", "Mo", "Mo", "Mo", "Mo", "Mo", "Mo", "Mo", "Mo", "Mo", "Mo", "Mo", "Mo", "Mo", "Mo", "Mo", "Mo", "Mo", "Mo", "Mo", "Mo", "Mo", "Mo", "Mo", "Mo", "Mo", "Mo", "Mo", "Mo", "Mo", "Mo", "Mo", "Mo", "Mo", "Mo", "Mo", "Mo", "Mo", "Mo", "Mo", "Mo", "Mo", "Mo", "Mo", "Mo", "Mo", "Mo", "Mo", "Mo", "Mo", "Mo", "Mo", "Mo", "Mo", "Mo", "Mo", "Mo", "Mo", "Mo", "Mo", "Mo", "Mo", "Mo", "Mo", "Mo", "Mo", "Mo", "Mo", "Mo", "Mo", "Mo", "Mo"], "cell": [[12.6044, 0.0, 0.0], [0.0, 12.6044, 0.0], [0.0, 0.0, 12.6044]], "positions": [[0.0, 0.0, 0.0], [1.57555, 1.57555, 1.57555], [0.0, 0.0, 3.1511], [1.57555, 1.57555, 4.72665], [0.0, 0.0, 6.3022], [1.57555, 1.57555, 7.87775], [0.0, 0.0, 9.4533], [1.57555, 1.57555, 11.02885], [0.0, 3.1511, 0.0], [1.57555, 4.72665, 1.57555], [0.0, 3.1511, 3.1511], [1.57555, 4.72665, 4.72665], [0.0, 3.1511, 6.3022], [1.57555, 4.72665, 7.87775], [0.0, 3.1511, 9.4533], [1.57555, 4.72665, 11.02885], [0.0, 6.3022, 0.0], [1.57555, 7.87775, 1.57555], [0.0, 6.3022, 3.1511], [1.57555, 7.87775, 4.72665], [0.0, 6.3022, 6.3022], [1.57555, 7.87775, 7.87775], [0.0, 6.3022, 9.4533], [1.57555, 7.87775, 11.02885], [0.0, 9.4533, 0.0], [1.57555, 11.02885, 1.57555], [0.0, 9.4533, 3.1511], [1.57555, 11.02885, 4.72665], [0.0, 9.4533, 6.3022], [1.57555, 11.02885, 7.87775], [0.0, 9.4533, 9.4533], [1.57555, 11.02885, 11.02885], [3.1511, 0.0, 0.0], [4.72665, 1.57555, 1.57555], [3.1511, 0.0, 3.1511], [4.72665, 1.57555, 4.72665], [3.1511, 0.0, 6.3022], [4.72665, 1.57555, 7.87775], [3.1511, 0.0, 9.4533], [4.72665, 1.57555, 11.02885], [3.1511, 3.1511, 0.0], [4.72665, 4.72665, 1.57555], [3.1511, 3.1511, 3.1511], [4.72665, 4.72665, 4.72665], [3.1511, 3.1511, 6.3022], [4.72665, 4.72665, 7.87775], [3.1511, 3.1511, 9.4533], [4.72665, 4.72665, 11.02885], [3.1511, 6.3022, 0.0], [4.72665, 7.87775, 1.57555], [3.1511, 6.3022, 3.1511], [4.72665, 7.87775, 4.72665], [3.1511, 6.3022, 6.3022], [4.72665, 7.87775, 7.87775], [3.1511, 6.3022, 9.4533], [4.72665, 7.87775, 11.02885], [3.1511, 9.4533, 0.0], [4.72665, 11.02885, 1.57555], [3.1511, 9.4533, 3.1511], [4.72665, 11.02885, 4.72665], [3.1511, 9.4533, 6.3022], [4.72665, 11.02885, 7.87775], [3.1511, 9.4533, 9.4533], [4.72665, 11.02885, 11.02885], [6.3022, 0.0, 0.0], [7.87775, 1.57555, 1.57555], [6.3022, 0.0, 3.1511], [7.87775, 1.57555, 4.72665], [6.3022, 0.0, 6.3022], [7.87775, 1.57555, 7.87775], [6.3022, 0.0, 9.4533], [7.87775, 1.57555, 11.02885], [6.3022, 3.1511, 0.0], [7.87775, 4.72665, 1.57555], [6.3022, 3.1511, 3.1511], [7.87775, 4.72665, 4.72665], [6.3022, 3.1511, 6.3022], [7.87775, 4.72665, 7.87775], [6.3022, 3.1511, 9.4533], [7.87775, 4.72665, 11.02885], [6.3022, 6.3022, 0.0], [7.87775, 7.87775, 1.57555], [6.3022, 6.3022, 3.1511], [7.87775, 7.87775, 4.72665], [6.3022, 6.3022, 6.3022], [7.87775, 7.87775, 7.87775], [6.3022, 6.3022, 9.4533], [7.87775, 7.87775, 11.02885], [6.3022, 9.4533, 0.0], [7.87775, 11.02885, 1.57555], [6.3022, 9.4533, 3.1511], [7.87775, 11.02885, 4.72665], [6.3022, 9.4533, 6.3022], [7.87775, 11.02885, 7.87775], [6.3022, 9.4533, 9.4533], [7.87775, 11.02885, 11.02885], [9.4533, 0.0, 0.0], [11.02885, 1.57555, 1.57555], [9.4533, 0.0, 3.1511], [11.02885, 1.57555, 4.72665], [9.4533, 0.0, 6.3022], [11.02885, 1.57555, 7.87775], [9.4533, 0.0, 9.4533], [11.02885, 1.57555, 11.02885], [9.4533, 3.1511, 0.0], [11.02885, 4.72665, 1.57555], [9.4533, 3.1511, 3.1511], [11.02885, 4.72665, 4.72665], [9.4533, 3.1511, 6.3022], [11.02885, 4.72665, 7.87775], [9.4533, 3.1511, 9.4533], [11.02885, 4.72665, 11.02885], [9.4533, 6.3022, 0.0], [11.02885, 7.87775, 1.57555], [9.4533, 6.3022, 3.1511], [11.02885, 7.87775, 4.72665], [9.4533, 6.3022, 6.3022], [11.02885, 7.87775, 7.87775], [9.4533, 6.3022, 9.4533], [11.02885, 7.87775, 11.02885], [9.4533, 9.4533, 0.0], [11.02885, 11.02885, 1.57555], [9.4533, 9.4533, 3.1511], [11.02885, 11.02885, 4.72665], [9.4533, 9.4533, 6.3022], [11.02885, 11.02885, 7.87775], [9.4533, 9.4533, 9.4533], [11.02885, 11.02885, 11.02885]]}, "relaxed_by_dft_angstrom": {"symbols": ["Mo", "Mo", "Mo", "Mo", "Mo", "Mo", "Mo", "Mo", "Mo", "Mo", "Mo", "Mo", "Mo", "Mo", "Mo", "Mo", "Mo", "Mo", "Mo", "Mo", "Mo", "Mo", "Mo", "Mo", "Mo", "Mo", "Mo", "Mo", "Mo", "Mo", "Mo", "Mo", "Mo", "Mo", "Mo", "Mo", "Mo", "Mo", "Mo", "Mo", "Mo", "Mo", "Mo", "Mo", "Mo", "Mo", "Mo", "Mo", "Mo", "Mo", "Mo", "Mo", "Mo", "Mo", "Mo", "Mo", "Mo", "Mo", "Mo", "Mo", "Mo", "Mo", "Mo", "Mo", "Mo", "Mo", "Mo", "Mo", "Mo", "Mo", "Mo", "Mo", "Mo", "Mo", "Mo", "Mo", "Mo", "Mo", "Mo", "Mo", "Mo", "Mo", "Mo", "Mo", "Mo", "Mo", "Mo", "Mo", "Mo", "Mo", "Mo", "Mo", "Mo", "Mo", "Mo", "Mo", "Mo", "Mo", "Mo", "Mo", "Mo", "Mo", "Mo", "Mo", "Mo", "Mo", "Mo", "Mo", "Mo", "Mo", "Mo", "Mo", "Mo", "Mo", "Mo", "Mo", "Mo", "Mo", "Mo", "Mo", "Mo", "Mo", "Mo", "Mo", "Mo", "Mo", "Mo", "Mo"], "cell": [[12.6044, 0.0, 0.0], [0.0, 12.6044, 0.0], [0.0, 0.0, 12.6044]], "positions": [[0.0, 0.0, 0.0], [1.57555, 1.57555, 1.57555], [0.0, 0.0, 3.1511], [1.57555, 1.57555, 4.72665], [0.0, 0.0, 6.3022], [1.57555, 1.57555, 7.87775], [0.0, 0.0, 9.4533], [1.57555, 1.57555, 11.02885], [0.0, 3.1511, 0.0], [1.57555, 4.72665, 1.57555], [0.0, 3.1511, 3.1511], [1.57555, 4.72665, 4.72665], [0.0, 3.1511, 6.3022], [1.57555, 4.72665, 7.87775], [0.0, 3.1511, 9.4533], [1.57555, 4.72665, 11.02885], [0.0, 6.3022, 0.0], [1.57555, 7.87775, 1.57555], [0.0, 6.3022, 3.1511], [1.57555, 7.87775, 4.72665], [0.0, 6.3022, 6.3022], [1.57555, 7.87775, 7.87775], [0.0, 6.3022, 9.4533], [1.57555, 7.87775, 11.02885], [0.0, 9.4533, 0.0], [1.57555, 11.02885, 1.57555], [0.0, 9.4533, 3.1511], [1.57555, 11.02885, 4.72665], [0.0, 9.4533, 6.3022], [1.57555, 11.02885, 7.87775], [0.0, 9.4533, 9.4533], [1.57555, 11.02885, 11.02885], [3.1511, 0.0, 0.0], [4.72665, 1.57555, 1.57555], [3.1511, 0.0, 3.1511], [4.72665, 1.57555, 4.72665], [3.1511, 0.0, 6.3022], [4.72665, 1.57555, 7.87775], [3.1511, 0.0, 9.4533], [4.72665, 1.57555, 11.02885], [3.1511, 3.1511, 0.0], [4.72665, 4.72665, 1.57555], [3.1511, 3.1511, 3.1511], [4.72665, 4.72665, 4.72665], [3.1511, 3.1511, 6.3022], [4.72665, 4.72665, 7.87775], [3.1511, 3.1511, 9.4533], [4.72665, 4.72665, 11.02885], [3.1511, 6.3022, 0.0], [4.72665, 7.87775, 1.57555], [3.1511, 6.3022, 3.1511], [4.72665, 7.87775, 4.72665], [3.1511, 6.3022, 6.3022], [4.72665, 7.87775, 7.87775], [3.1511, 6.3022, 9.4533], [4.72665, 7.87775, 11.02885], [3.1511, 9.4533, 0.0], [4.72665, 11.02885, 1.57555], [3.1511, 9.4533, 3.1511], [4.72665, 11.02885, 4.72665], [3.1511, 9.4533, 6.3022], [4.72665, 11.02885, 7.87775], [3.1511, 9.4533, 9.4533], [4.72665, 11.02885, 11.02885], [6.3022, 0.0, 0.0], [7.87775, 1.57555, 1.57555], [6.3022, 0.0, 3.1511], [7.87775, 1.57555, 4.72665], [6.3022, 0.0, 6.3022], [7.87775, 1.57555, 7.87775], [6.3022, 0.0, 9.4533], [7.87775, 1.57555, 11.02885], [6.3022, 3.1511, 0.0], [7.87775, 4.72665, 1.57555], [6.3022, 3.1511, 3.1511], [7.87775, 4.72665, 4.72665], [6.3022, 3.1511, 6.3022], [7.87775, 4.72665, 7.87775], [6.3022, 3.1511, 9.4533], [7.87775, 4.72665, 11.02885], [6.3022, 6.3022, 0.0], [7.87775, 7.87775, 1.57555], [6.3022, 6.3022, 3.1511], [7.87775, 7.87775, 4.72665], [6.3022, 6.3022, 6.3022], [7.87775, 7.87775, 7.87775], [6.3022, 6.3022, 9.4533], [7.87775, 7.87775, 11.02885], [6.3022, 9.4533, 0.0], [7.87775, 11.02885, 1.57555], [6.3022, 9.4533, 3.1511], [7.87775, 11.02885, 4.72665], [6.3022, 9.4533, 6.3022], [7.87775, 11.02885, 7.87775], [6.3022, 9.4533, 9.4533], [7.87775, 11.02885, 11.02885], [9.4533, 0.0, 0.0], [11.02885, 1.57555, 1.57555], [9.4533, 0.0, 3.1511], [11.02885, 1.57555, 4.72665], [9.4533, 0.0, 6.3022], [11.02885, 1.57555, 7.87775], [9.4533, 0.0, 9.4533], [11.02885, 1.57555, 11.02885], [9.4533, 3.1511, 0.0], [11.02885, 4.72665, 1.57555], [9.4533, 3.1511, 3.1511], [11.02885, 4.72665, 4.72665], [9.4533, 3.1511, 6.3022], [11.02885, 4.72665, 7.87775], [9.4533, 3.1511, 9.4533], [11.02885, 4.72665, 11.02885], [9.4533, 6.3022, 0.0], [11.02885, 7.87775, 1.57555], [9.4533, 6.3022, 3.1511], [11.02885, 7.87775, 4.72665], [9.4533, 6.3022, 6.3022], [11.02885, 7.87775, 7.87775], [9.4533, 6.3022, 9.4533], [11.02885, 7.87775, 11.02885], [9.4533, 9.4533, 0.0], [11.02885, 11.02885, 1.57555], [9.4533, 9.4533, 3.1511], [11.02885, 11.02885, 4.72665], [9.4533, 9.4533, 6.3022], [11.02885, 11.02885, 7.87775], [9.4533, 9.4533, 9.4533], [11.02885, 11.02885, 11.02885]]}}, {"cell": "grain with one Rh", "site": "in place of one Mo, 14 neighbours at 2.76–3.10 Å and the next at 4.45", "energy_from_the_grain_eV": 0.0, "k_mesh": [6, 6, 6], "energy_eV": -637299.2527258653, "stress_GPa": [[0.2942, -0.0, -0.0], [-0.0, 0.2942, -0.0], [-0.0, -0.0, 0.2942]], "total_site_moment_bohr_magnetons": 0.0, "start_made_by": "relaxation in the learned potential PET-OMat", "start_angstrom": {"symbols": ["Rh", "Mo", "Mo", "Mo", "Mo", "Mo", "Mo", "Mo", "Mo", "Mo", "Mo", "Mo", "Mo", "Mo", "Mo", "Mo", "Mo", "Mo", "Mo", "Mo", "Mo", "Mo", "Mo", "Mo", "Mo", "Mo", "Mo", "Mo", "Mo", "Mo", "Mo", "Mo", "Mo", "Mo", "Mo", "Mo", "Mo", "Mo", "Mo", "Mo", "Mo", "Mo", "Mo", "Mo", "Mo", "Mo", "Mo", "Mo", "Mo", "Mo", "Mo", "Mo", "Mo", "Mo", "Mo", "Mo", "Mo", "Mo", "Mo", "Mo", "Mo", "Mo", "Mo", "Mo", "Mo", "Mo", "Mo", "Mo", "Mo", "Mo", "Mo", "Mo", "Mo", "Mo", "Mo", "Mo", "Mo", "Mo", "Mo", "Mo", "Mo", "Mo", "Mo", "Mo", "Mo", "Mo", "Mo", "Mo", "Mo", "Mo", "Mo", "Mo", "Mo", "Mo", "Mo", "Mo", "Mo", "Mo", "Mo", "Mo", "Mo", "Mo", "Mo", "Mo", "Mo", "Mo", "Mo", "Mo", "Mo", "Mo", "Mo", "Mo", "Mo", "Mo", "Mo", "Mo", "Mo", "Mo", "Mo", "Mo", "Mo", "Mo", "Mo", "Mo", "Mo", "Mo", "Mo", "Mo"], "cell": [[12.6044, 0.0, 0.0], [0.0, 12.6044, 0.0], [0.0, 0.0, 12.6044]], "positions": [[0.000457, 0.001355, 0.004553], [1.598597, 1.599495, 1.602693], [0.000457, 0.001355, 3.113265], [1.573881, 1.574779, 4.730247], [0.000457, 0.001355, 6.306753], [1.573881, 1.574779, 7.883259], [0.000457, 0.001355, 9.50024], [1.598597, 1.599495, 11.010813], [0.000457, 3.110068, 0.004553], [1.573881, 4.727049, 1.577976], [0.000457, 3.149998, 3.153196], [1.574954, 4.727193, 4.73039], [0.000457, 3.149114, 6.306753], [1.574954, 4.727193, 7.883115], [0.000457, 3.149998, 9.46031], [1.573881, 4.727049, 11.035529], [0.000457, 6.303555, 0.004553], [1.573881, 7.880061, 1.577976], [0.000457, 6.303555, 3.152311], [1.574954, 7.879918, 4.73039], [0.000457, 6.303555, 6.306753], [1.574954, 7.879918, 7.883115], [0.000457, 6.303555, 9.461194], [1.573881, 7.880061, 11.035529], [0.000457, 9.497043, 0.004553], [1.598597, 11.007616, 1.602693], [0.000457, 9.457113, 3.153196], [1.573881, 11.032332, 4.730247], [0.000457, 9.457997, 6.306753], [1.573881, 11.032332, 7.883259], [0.000457, 9.457113, 9.46031], [1.598597, 11.007616, 11.010813], [3.10917, 0.001355, 0.004553], [4.726151, 1.574779, 1.577976], [3.1491, 0.001355, 3.153196], [4.726294, 1.575852, 4.73039], [3.148216, 0.001355, 6.306753], [4.726294, 1.575852, 7.883115], [3.1491, 0.001355, 9.46031], [4.726151, 1.574779, 11.035529], [3.1491, 3.149998, 0.004553], [4.726294, 4.727193, 1.57905], [3.157486, 3.158384, 3.161581], [4.726552, 4.72745, 4.730648], [3.150823, 3.151721, 6.306753], [4.726552, 4.72745, 7.882858], [3.157486, 3.158384, 9.451924], [4.726294, 4.727193, 11.034456], [3.148216, 6.303555, 0.004553], [4.726294, 7.879918, 1.57905], [3.150823, 6.303555, 3.154918], [4.726552, 7.879661, 4.730648], [3.152587, 6.303555, 6.306753], [4.726552, 7.879661, 7.882858], [3.150823, 6.303555, 9.458587], [4.726294, 7.879918, 11.034456], [3.1491, 9.457113, 0.004553], [4.726151, 11.032332, 1.577976], [3.157486, 9.448727, 3.161581], [4.726294, 11.031258, 4.73039], [3.150823, 9.45539, 6.306753], [4.726294, 11.031258, 7.883115], [3.157486, 9.448727, 9.451924], [4.726151, 11.032332, 11.035529], [6.302657, 0.001355, 0.004553], [7.879163, 1.574779, 1.577976], [6.302657, 0.001355, 3.152311], [7.87902, 1.575852, 4.73039], [6.302657, 0.001355, 6.306753], [7.87902, 1.575852, 7.883115], [6.302657, 0.001355, 9.461194], [7.879163, 1.574779, 11.035529], [6.302657, 3.149114, 0.004553], [7.87902, 4.727193, 1.57905], [6.302657, 3.151721, 3.154918], [7.878762, 4.72745, 4.730648], [6.302657, 3.153486, 6.306753], [7.878762, 4.72745, 7.882858], [6.302657, 3.151721, 9.458587], [7.87902, 4.727193, 11.034456], [6.302657, 6.303555, 0.004553], [7.87902, 7.879918, 1.57905], [6.302657, 6.303555, 3.156683], [7.878762, 7.879661, 4.730648], [6.302657, 6.303555, 6.306753], [7.878762, 7.879661, 7.882858], [6.302657, 6.303555, 9.456823], [7.87902, 7.879918, 11.034456], [6.302657, 9.457997, 0.004553], [7.879163, 11.032332, 1.577976], [6.302657, 9.45539, 3.154918], [7.87902, 11.031258, 4.73039], [6.302657, 9.453625, 6.306753], [7.87902, 11.031258, 7.883115], [6.302657, 9.45539, 9.458587], [7.879163, 11.032332, 11.035529], [9.496145, 0.001355, 0.004553], [11.006717, 1.599495, 1.602693], [9.456214, 0.001355, 3.153196], [11.031434, 1.574779, 4.730247], [9.457098, 0.001355, 6.306753], [11.031434, 1.574779, 7.883259], [9.456214, 0.001355, 9.46031], [11.006717, 1.599495, 11.010813], [9.456214, 3.149998, 0.004553], [11.031434, 4.727049, 1.577976], [9.447829, 3.158384, 3.161581], [11.03036, 4.727193, 4.73039], [9.454492, 3.151721, 6.306753], [11.03036, 4.727193, 7.883115], [9.447829, 3.158384, 9.451924], [11.031434, 4.727049, 11.035529], [9.457098, 6.303555, 0.004553], [11.031434, 7.880061, 1.577976], [9.454492, 6.303555, 3.154918], [11.03036, 7.879918, 4.73039], [9.452727, 6.303555, 6.306753], [11.03036, 7.879918, 7.883115], [9.454492, 6.303555, 9.458587], [11.031434, 7.880061, 11.035529], [9.456214, 9.457113, 0.004553], [11.006717, 11.007616, 1.602693], [9.447829, 9.448727, 3.161581], [11.031434, 11.032332, 4.730247], [9.454492, 9.45539, 6.306753], [11.031434, 11.032332, 7.883259], [9.447829, 9.448727, 9.451924], [11.006717, 11.007616, 11.010813]]}, "relaxed_by_dft_angstrom": {"symbols": ["Rh", "Mo", "Mo", "Mo", "Mo", "Mo", "Mo", "Mo", "Mo", "Mo", "Mo", "Mo", "Mo", "Mo", "Mo", "Mo", "Mo", "Mo", "Mo", "Mo", "Mo", "Mo", "Mo", "Mo", "Mo", "Mo", "Mo", "Mo", "Mo", "Mo", "Mo", "Mo", "Mo", "Mo", "Mo", "Mo", "Mo", "Mo", "Mo", "Mo", "Mo", "Mo", "Mo", "Mo", "Mo", "Mo", "Mo", "Mo", "Mo", "Mo", "Mo", "Mo", "Mo", "Mo", "Mo", "Mo", "Mo", "Mo", "Mo", "Mo", "Mo", "Mo", "Mo", "Mo", "Mo", "Mo", "Mo", "Mo", "Mo", "Mo", "Mo", "Mo", "Mo", "Mo", "Mo", "Mo", "Mo", "Mo", "Mo", "Mo", "Mo", "Mo", "Mo", "Mo", "Mo", "Mo", "Mo", "Mo", "Mo", "Mo", "Mo", "Mo", "Mo", "Mo", "Mo", "Mo", "Mo", "Mo", "Mo", "Mo", "Mo", "Mo", "Mo", "Mo", "Mo", "Mo", "Mo", "Mo", "Mo", "Mo", "Mo", "Mo", "Mo", "Mo", "Mo", "Mo", "Mo", "Mo", "Mo", "Mo", "Mo", "Mo", "Mo", "Mo", "Mo", "Mo", "Mo", "Mo"], "cell": [[12.6044, 0.0, 0.0], [0.0, 12.6044, 0.0], [0.0, 0.0, 12.6044]], "positions": [[0.000457, 0.001355, 0.004553], [1.596514, 1.597412, 1.600609], [0.000457, 0.001355, 3.10689], [1.574812, 1.57571, 4.731957], [0.000457, 0.001355, 6.306753], [1.574812, 1.57571, 7.881549], [0.000457, 0.001355, 9.506615], [1.596514, 1.597412, 11.012896], [0.000457, 3.103693, 0.004553], [1.574812, 4.72876, 1.578908], [0.000457, 3.149727, 3.152924], [1.57463, 4.72705, 4.730248], [0.000457, 3.151556, 6.306753], [1.57463, 4.72705, 7.883258], [0.000457, 3.149727, 9.460581], [1.574812, 4.72876, 11.034598], [0.000457, 6.303555, 0.004553], [1.574812, 7.878351, 1.578908], [0.000457, 6.303555, 3.154754], [1.57463, 7.88006, 4.730248], [0.000457, 6.303555, 6.306753], [1.57463, 7.88006, 7.883258], [0.000457, 6.303555, 9.458752], [1.574812, 7.878351, 11.034598], [0.000457, 9.503418, 0.004553], [1.596514, 11.009699, 1.600609], [0.000457, 9.457384, 3.152924], [1.574812, 11.0314, 4.731957], [0.000457, 9.455554, 6.306753], [1.574812, 11.0314, 7.881549], [0.000457, 9.457384, 9.460581], [1.596514, 11.009699, 11.012896], [3.102794, 0.001355, 0.004553], [4.727861, 1.57571, 1.578908], [3.148829, 0.001355, 3.152924], [4.726152, 1.575528, 4.730248], [3.150658, 0.001355, 6.306753], [4.726152, 1.575528, 7.883258], [3.148829, 0.001355, 9.460581], [4.727861, 1.57571, 11.034598], [3.148829, 3.149727, 0.004553], [4.726152, 4.72705, 1.578726], [3.156013, 3.156911, 3.160108], [4.725617, 4.726515, 4.729713], [3.151087, 3.151985, 6.306753], [4.725617, 4.726515, 7.883793], [3.156013, 3.156911, 9.453397], [4.726152, 4.72705, 11.03478], [3.150658, 6.303555, 0.004553], [4.726152, 7.88006, 1.578726], [3.151087, 6.303555, 3.155183], [4.725617, 7.880595, 4.729713], [3.154496, 6.303555, 6.306753], [4.725617, 7.880595, 7.883793], [3.151087, 6.303555, 9.458323], [4.726152, 7.88006, 11.03478], [3.148829, 9.457384, 0.004553], [4.727861, 11.0314, 1.578908], [3.156013, 9.4502, 3.160108], [4.726152, 11.031582, 4.730248], [3.151087, 9.455125, 6.306753], [4.726152, 11.031582, 7.883258], [3.156013, 9.4502, 9.453397], [4.727861, 11.0314, 11.034598], [6.302657, 0.001355, 0.004553], [7.877453, 1.57571, 1.578908], [6.302657, 0.001355, 3.154754], [7.879162, 1.575528, 4.730248], [6.302657, 0.001355, 6.306753], [7.879162, 1.575528, 7.883258], [6.302657, 0.001355, 9.458752], [7.877453, 1.57571, 11.034598], [6.302657, 3.151556, 0.004553], [7.879162, 4.72705, 1.578726], [6.302657, 3.151985, 3.155183], [7.879697, 4.726515, 4.729713], [6.302657, 3.155394, 6.306753], [7.879697, 4.726515, 7.883793], [6.302657, 3.151985, 9.458323], [7.879162, 4.72705, 11.03478], [6.302657, 6.303555, 0.004553], [7.879162, 7.88006, 1.578726], [6.302657, 6.303555, 3.158592], [7.879697, 7.880595, 4.729713], [6.302657, 6.303555, 6.306753], [7.879697, 7.880595, 7.883793], [6.302657, 6.303555, 9.454914], [7.879162, 7.88006, 11.03478], [6.302657, 9.455554, 0.004553], [7.877453, 11.0314, 1.578908], [6.302657, 9.455125, 3.155183], [7.879162, 11.031582, 4.730248], [6.302657, 9.451716, 6.306753], [7.879162, 11.031582, 7.883258], [6.302657, 9.455125, 9.458323], [7.877453, 11.0314, 11.034598], [9.50252, 0.001355, 0.004553], [11.008801, 1.597412, 1.600609], [9.456486, 0.001355, 3.152924], [11.030502, 1.57571, 4.731957], [9.454656, 0.001355, 6.306753], [11.030502, 1.57571, 7.881549], [9.456486, 0.001355, 9.460581], [11.008801, 1.597412, 11.012896], [9.456486, 3.149727, 0.004553], [11.030502, 4.72876, 1.578908], [9.449302, 3.156911, 3.160108], [11.030684, 4.72705, 4.730248], [9.454227, 3.151985, 6.306753], [11.030684, 4.72705, 7.883258], [9.449302, 3.156911, 9.453397], [11.030502, 4.72876, 11.034598], [9.454656, 6.303555, 0.004553], [11.030502, 7.878351, 1.578908], [9.454227, 6.303555, 3.155183], [11.030684, 7.88006, 4.730248], [9.450818, 6.303555, 6.306753], [11.030684, 7.88006, 7.883258], [9.454227, 6.303555, 9.458323], [11.030502, 7.878351, 11.034598], [9.456486, 9.457384, 0.004553], [11.008801, 11.009699, 1.600609], [9.449302, 9.4502, 3.160108], [11.030502, 11.0314, 4.731957], [9.454227, 9.455125, 6.306753], [11.030502, 11.0314, 7.881549], [9.449302, 9.4502, 9.453397], [11.008801, 11.009699, 11.012896]]}}, {"cell": "clean Σ3(111) tilt boundary", "k_mesh": [5, 5, 2], "energy_eV": -476871.49597638065, "stress_GPa": [[2.1327, -0.0106, -0.0031], [-0.0106, 2.119, -0.0477], [-0.0031, -0.0477, 0.9486]], "total_site_moment_bohr_magnetons": 0.0, "start_made_by": "relaxation in the learned potential PET-OMat", "start_angstrom": {"symbols": ["Mo", "Mo", "Mo", "Mo", "Mo", "Mo", "Mo", "Mo", "Mo", "Mo", "Mo", "Mo", "Mo", "Mo", "Mo", "Mo", "Mo", "Mo", "Mo", "Mo", "Mo", "Mo", "Mo", "Mo", "Mo", "Mo", "Mo", "Mo", "Mo", "Mo", "Mo", "Mo", "Mo", "Mo", "Mo", "Mo", "Mo", "Mo", "Mo", "Mo", "Mo", "Mo", "Mo", "Mo", "Mo", "Mo", "Mo", "Mo", "Mo", "Mo", "Mo", "Mo", "Mo", "Mo", "Mo", "Mo", "Mo", "Mo", "Mo", "Mo", "Mo", "Mo", "Mo", "Mo", "Mo", "Mo", "Mo", "Mo", "Mo", "Mo", "Mo", "Mo", "Mo", "Mo", "Mo", "Mo", "Mo", "Mo", "Mo", "Mo", "Mo", "Mo", "Mo", "Mo", "Mo", "Mo", "Mo", "Mo", "Mo", "Mo", "Mo", "Mo", "Mo", "Mo", "Mo", "Mo"], "cell": [[8.912657, 0.0, 0.0], [4.456328, 7.718587, 0.0], [-1.931076, 0.771859, 22.430559]], "positions": [[-0.902626, 1.562331, 17.290466], [1.399694, 2.72393, 18.512611], [3.628939, 4.012371, 19.229863], [-0.82497, 1.433999, 20.139424], [1.400977, 2.724007, 21.103054], [3.631038, 4.007791, 21.969558], [1.105023, 0.664023, 0.485486], [3.335085, 1.947806, 1.35199], [5.561031, 3.237814, 2.315621], [1.107122, 0.659443, 3.225182], [3.336367, 1.947883, 3.942433], [5.638687, 3.109482, 5.164578], [1.254547, 2.976905, 16.066221], [5.712955, 8.122096, 15.34456], [3.481143, 1.694458, 14.435229], [1.254851, 2.977047, 13.47698], [5.709964, 8.125701, 12.613772], [3.482292, 1.692371, 11.679407], [1.25377, 2.979443, 10.775637], [1.254262, 0.405406, 9.841272], [3.48121, 1.694767, 8.978065], [1.254918, 2.977355, 8.019815], [1.25127, 0.409011, 7.110484], [3.481514, 1.694908, 6.388823], [1.325538, 5.421625, 17.290466], [3.627858, 6.583223, 18.512611], [5.857103, 7.871664, 19.229863], [1.403195, 5.293293, 20.139424], [3.629141, 6.5833, 21.103054], [5.859202, 7.867084, 21.969558], [3.333187, 4.523316, 0.485486], [5.563249, 5.8071, 1.35199], [7.789195, 7.097108, 2.315621], [3.335286, 4.518736, 3.225182], [5.564531, 5.807177, 3.942433], [7.866851, 6.968776, 5.164578], [3.482712, 6.836199, 16.066221], [3.484791, 4.262803, 15.34456], [5.709307, 5.553752, 14.435229], [3.483015, 6.83634, 13.47698], [3.4818, 4.266408, 12.613772], [5.710456, 5.551664, 11.679407], [3.481934, 6.838736, 10.775637], [3.482426, 4.264699, 9.841272], [5.709375, 5.55406, 8.978065], [3.483082, 6.836649, 8.019815], [3.479435, 4.268304, 7.110484], [5.709678, 5.554202, 6.388823], [3.553702, 1.562331, 17.290466], [5.856023, 2.72393, 18.512611], [8.085267, 4.012371, 19.229863], [3.631359, 1.433999, 20.139424], [5.857305, 2.724007, 21.103054], [8.087367, 4.007791, 21.969558], [5.561351, 0.664023, 0.485486], [7.791413, 1.947806, 1.35199], [10.017359, 3.237814, 2.315621], [5.56345, 0.659443, 3.225182], [7.792695, 1.947883, 3.942433], [10.095016, 3.109482, 5.164578], [5.710876, 2.976905, 16.066221], [10.169283, 8.122096, 15.34456], [7.937472, 1.694458, 14.435229], [5.711179, 2.977047, 13.47698], [10.166292, 8.125701, 12.613772], [7.93862, 1.692371, 11.679407], [5.710098, 2.979443, 10.775637], [5.71059, 0.405406, 9.841272], [7.937539, 1.694767, 8.978065], [5.711246, 2.977355, 8.019815], [5.707599, 0.409011, 7.110484], [7.937842, 1.694908, 6.388823], [5.781867, 5.421625, 17.290466], [8.084187, 6.583223, 18.512611], [10.313432, 7.871664, 19.229863], [5.859523, 5.293293, 20.139424], [8.085469, 6.5833, 21.103054], [10.315531, 7.867084, 21.969558], [7.789516, 4.523316, 0.485486], [10.019577, 5.8071, 1.35199], [12.245523, 7.097108, 2.315621], [7.791615, 4.518736, 3.225182], [10.020859, 5.807177, 3.942433], [12.32318, 6.968776, 5.164578], [7.93904, 6.836199, 16.066221], [7.941119, 4.262803, 15.34456], [10.165636, 5.553752, 14.435229], [7.939343, 6.83634, 13.47698], [7.938128, 4.266408, 12.613772], [10.166784, 5.551664, 11.679407], [7.938262, 6.838736, 10.775637], [7.938754, 4.264699, 9.841272], [10.165703, 5.55406, 8.978065], [7.93941, 6.836649, 8.019815], [7.935763, 4.268304, 7.110484], [10.166006, 5.554202, 6.388823]]}, "relaxed_by_dft_angstrom": {"symbols": ["Mo", "Mo", "Mo", "Mo", "Mo", "Mo", "Mo", "Mo", "Mo", "Mo", "Mo", "Mo", "Mo", "Mo", "Mo", "Mo", "Mo", "Mo", "Mo", "Mo", "Mo", "Mo", "Mo", "Mo", "Mo", "Mo", "Mo", "Mo", "Mo", "Mo", "Mo", "Mo", "Mo", "Mo", "Mo", "Mo", "Mo", "Mo", "Mo", "Mo", "Mo", "Mo", "Mo", "Mo", "Mo", "Mo", "Mo", "Mo", "Mo", "Mo", "Mo", "Mo", "Mo", "Mo", "Mo", "Mo", "Mo", "Mo", "Mo", "Mo", "Mo", "Mo", "Mo", "Mo", "Mo", "Mo", "Mo", "Mo", "Mo", "Mo", "Mo", "Mo", "Mo", "Mo", "Mo", "Mo", "Mo", "Mo", "Mo", "Mo", "Mo", "Mo", "Mo", "Mo", "Mo", "Mo", "Mo", "Mo", "Mo", "Mo", "Mo", "Mo", "Mo", "Mo", "Mo", "Mo"], "cell": [[8.912657, 0.0, 0.0], [4.456328, 7.718587, 0.0], [-1.931076, 0.771859, 22.430559]], "positions": [[-0.900266, 1.562659, 17.299248], [1.403379, 2.722577, 18.505559], [3.626514, 4.017454, 19.21225], [-0.82319, 1.432791, 20.157596], [1.39836, 2.728034, 21.085466], [3.630454, 4.008203, 21.99138], [1.105607, 0.66361, 0.463664], [3.337702, 1.943779, 1.369579], [5.559251, 3.239023, 2.297448], [1.109548, 0.654359, 3.242795], [3.332682, 1.949237, 3.949485], [5.636327, 3.109155, 5.155797], [1.253321, 2.978602, 16.075356], [5.714002, 8.118224, 15.353528], [3.479322, 1.69687, 14.428457], [1.25583, 2.973703, 13.498294], [5.709014, 8.126909, 12.601157], [3.481327, 1.693572, 11.690782], [1.254734, 2.978241, 10.764262], [1.255211, 0.404198, 9.853887], [3.480231, 1.69811, 8.95675], [1.256739, 2.974943, 8.026587], [1.250223, 0.412883, 7.101516], [3.48274, 1.693211, 6.379689], [1.327898, 5.421952, 17.299248], [3.631543, 6.58187, 18.505559], [5.854678, 7.876748, 19.21225], [1.404974, 5.292084, 20.157596], [3.626524, 6.587328, 21.085466], [5.858618, 7.867497, 21.99138], [3.333771, 4.522904, 0.463664], [5.565866, 5.803073, 1.369579], [7.787415, 7.098316, 2.297448], [3.337712, 4.513653, 3.242795], [5.560846, 5.80853, 3.949485], [7.864491, 6.968448, 5.155797], [3.481485, 6.837896, 16.075356], [3.485838, 4.258931, 15.353528], [5.707486, 5.556164, 14.428457], [3.483994, 6.832996, 13.498294], [3.48085, 4.267615, 12.601157], [5.709491, 5.552866, 11.690782], [3.482898, 6.837535, 10.764262], [3.483375, 4.263492, 9.853887], [5.708395, 5.557404, 8.95675], [3.484903, 6.834237, 8.026587], [3.478387, 4.272176, 7.101516], [5.710904, 5.552505, 6.379689], [3.556062, 1.562659, 17.299248], [5.859707, 2.722577, 18.505559], [8.082842, 4.017454, 19.21225], [3.633139, 1.432791, 20.157596], [5.854688, 2.728034, 21.085466], [8.086783, 4.008203, 21.99138], [5.561936, 0.66361, 0.463664], [7.79403, 1.943779, 1.369579], [10.01558, 3.239023, 2.297448], [5.565876, 0.654359, 3.242795], [7.789011, 1.949237, 3.949485], [10.092656, 3.109155, 5.155797], [5.70965, 2.978602, 16.075356], [10.17033, 8.118224, 15.353528], [7.935651, 1.69687, 14.428457], [5.712159, 2.973703, 13.498294], [10.165342, 8.126909, 12.601157], [7.937656, 1.693572, 11.690782], [5.711063, 2.978241, 10.764262], [5.71154, 0.404198, 9.853887], [7.936559, 1.69811, 8.95675], [5.713068, 2.974943, 8.026587], [5.706552, 0.412883, 7.101516], [7.939069, 1.693211, 6.379689], [5.784226, 5.421952, 17.299248], [8.087871, 6.58187, 18.505559], [10.311006, 7.876748, 19.21225], [5.861303, 5.292084, 20.157596], [8.082852, 6.587328, 21.085466], [10.314947, 7.867497, 21.99138], [7.7901, 4.522904, 0.463664], [10.022194, 5.803073, 1.369579], [12.243744, 7.098316, 2.297448], [7.79404, 4.513653, 3.242795], [10.017175, 5.80853, 3.949485], [12.32082, 6.968448, 5.155797], [7.937814, 6.837896, 16.075356], [7.942166, 4.258931, 15.353528], [10.163815, 5.556164, 14.428457], [7.940323, 6.832996, 13.498294], [7.937178, 4.267615, 12.601157], [10.16582, 5.552866, 11.690782], [7.939227, 6.837535, 10.764262], [7.939704, 4.263492, 9.853887], [10.164723, 5.557404, 8.95675], [7.941232, 6.834237, 8.026587], [7.934716, 4.272176, 7.101516], [10.167233, 5.552505, 6.379689]]}}, {"cell": "Σ3(111) tilt boundary with one Rh", "site": "in place of one Mo, 0.2 Å from site 1, with like sites only 2.45 Å apart, 11 neighbours at 2.46–3.01 Å and the next at 4.08", "energy_from_the_grain_eV": -1.332, "k_mesh": [5, 5, 2], "energy_eV": -478319.92784027325, "stress_GPa": [[2.6057, 0.0096, 0.0913], [0.0096, 2.6391, -0.1501], [0.0913, -0.1501, 1.4422]], "total_site_moment_bohr_magnetons": 0.0, "start_made_by": "relaxation in the learned potential PET-OMat", "start_angstrom": {"symbols": ["Mo", "Mo", "Mo", "Mo", "Mo", "Mo", "Mo", "Mo", "Mo", "Mo", "Mo", "Mo", "Mo", "Mo", "Mo", "Mo", "Mo", "Mo", "Mo", "Mo", "Mo", "Mo", "Mo", "Mo", "Mo", "Mo", "Mo", "Mo", "Mo", "Mo", "Mo", "Mo", "Mo", "Mo", "Mo", "Mo", "Mo", "Mo", "Mo", "Mo", "Mo", "Mo", "Mo", "Mo", "Mo", "Mo", "Mo", "Mo", "Mo", "Mo", "Mo", "Mo", "Mo", "Mo", "Mo", "Mo", "Mo", "Mo", "Mo", "Mo", "Mo", "Mo", "Mo", "Mo", "Mo", "Mo", "Mo", "Mo", "Mo", "Mo", "Mo", "Mo", "Mo", "Mo", "Mo", "Mo", "Mo", "Mo", "Mo", "Mo", "Mo", "Mo", "Rh", "Mo", "Mo", "Mo", "Mo", "Mo", "Mo", "Mo", "Mo", "Mo", "Mo", "Mo", "Mo", "Mo"], "cell": [[8.912657, 0.0, 0.0], [4.456328, 7.718587, 0.0], [-1.931076, 0.771859, 22.430559]], "positions": [[-0.89858, 1.564096, 17.305565], [1.414229, 2.715789, 18.514288], [3.636439, 4.009445, 19.222519], [-0.812729, 1.423097, 20.166859], [1.406528, 2.716941, 21.102681], [3.641639, 3.996885, 22.004053], [1.117215, 0.65048, 0.495482], [3.355329, 1.934584, 1.394971], [5.571837, 3.227238, 2.287491], [1.120204, 0.643143, 3.251703], [3.345656, 1.942075, 3.959742], [5.636892, 3.109837, 5.181126], [1.247126, 2.991281, 16.082878], [5.708127, 8.13228, 15.35527], [3.47355, 1.712312, 14.431056], [1.249698, 2.990532, 13.499168], [5.70221, 8.142686, 12.602802], [3.474151, 1.71021, 11.692209], [1.247606, 2.998234, 10.760453], [1.246377, 0.423801, 9.852229], [3.474619, 1.720866, 8.958877], [1.249036, 3.013443, 8.012318], [1.240803, 0.433627, 7.129194], [3.473904, 1.699365, 6.388868], [1.330786, 5.422972, 17.302915], [3.640694, 6.572983, 18.514207], [5.861795, 7.87041, 19.219655], [1.415444, 5.282322, 20.167908], [3.636479, 6.579838, 21.102155], [5.863148, 7.86051, 22.004721], [3.340272, 4.514504, 0.479119], [5.57802, 5.786401, 1.393446], [7.834416, 7.065405, 2.340968], [3.37539, 4.491459, 3.296633], [5.570146, 5.798188, 3.960011], [7.846095, 6.977367, 5.194021], [3.476155, 6.851486, 16.082893], [3.481068, 4.27214, 15.358685], [5.700961, 5.569637, 14.430885], [3.476289, 6.846612, 13.499676], [3.473044, 4.283784, 12.600382], [5.702046, 5.568919, 11.691518], [3.473828, 6.852738, 10.761153], [3.47243, 4.282327, 9.849816], [5.699297, 5.569654, 8.956997], [3.46323, 6.842532, 8.020399], [3.442671, 4.305286, 7.075121], [5.707272, 5.575318, 6.389404], [3.557671, 1.565146, 17.304239], [5.867213, 2.715655, 18.515183], [8.092506, 4.006667, 19.21915], [3.643214, 1.424135, 20.168988], [5.866656, 2.71665, 21.10338], [8.097422, 3.986971, 22.003602], [5.572617, 0.644713, 0.481705], [7.797676, 1.936455, 1.397212], [10.02603, 3.261855, 2.331368], [5.571803, 0.649804, 3.313581], [7.793329, 1.942904, 3.960322], [10.093889, 3.083141, 5.171196], [5.704544, 2.991665, 16.083771], [10.166167, 8.132069, 15.357965], [7.929091, 1.711484, 14.431445], [5.705725, 2.988813, 13.50108], [10.158776, 8.141187, 12.601544], [7.930508, 1.709875, 11.693124], [5.703117, 2.995876, 10.767215], [5.704378, 0.419374, 9.855853], [7.925804, 1.719606, 8.960317], [5.703912, 2.995506, 8.028727], [5.700317, 0.415141, 7.108568], [7.931415, 1.703207, 6.388732], [5.785097, 5.423218, 17.303636], [8.096897, 6.574272, 18.505847], [10.3231, 7.870186, 19.219714], [5.871047, 5.28215, 20.168487], [8.092783, 6.577421, 21.070018], [10.332937, 7.861325, 22.00444], [7.806481, 4.514998, 0.479659], [10.034115, 5.788447, 1.277536], [12.220763, 7.06735, 2.338132], [7.786632, 4.502891, 3.309965], [10.039077, 5.782967, 3.807124], [12.342337, 6.977165, 5.185513], [7.932078, 6.851548, 16.076097], [7.937334, 4.27182, 15.357865], [10.158302, 5.570042, 14.431244], [7.935344, 6.847018, 13.497612], [7.931616, 4.283666, 12.600683], [10.158925, 5.568876, 11.682096], [7.932858, 6.853362, 10.760986], [7.934998, 4.281581, 9.852623], [10.156208, 5.575083, 8.928284], [7.943903, 6.845047, 8.025775], [7.950426, 4.300515, 7.088789], [10.14734, 5.593312, 6.246032]]}, "relaxed_by_dft_angstrom": {"symbols": ["Mo", "Mo", "Mo", "Mo", "Mo", "Mo", "Mo", "Mo", "Mo", "Mo", "Mo", "Mo", "Mo", "Mo", "Mo", "Mo", "Mo", "Mo", "Mo", "Mo", "Mo", "Mo", "Mo", "Mo", "Mo", "Mo", "Mo", "Mo", "Mo", "Mo", "Mo", "Mo", "Mo", "Mo", "Mo", "Mo", "Mo", "Mo", "Mo", "Mo", "Mo", "Mo", "Mo", "Mo", "Mo", "Mo", "Mo", "Mo", "Mo", "Mo", "Mo", "Mo", "Mo", "Mo", "Mo", "Mo", "Mo", "Mo", "Mo", "Mo", "Mo", "Mo", "Mo", "Mo", "Mo", "Mo", "Mo", "Mo", "Mo", "Mo", "Mo", "Mo", "Mo", "Mo", "Mo", "Mo", "Mo", "Mo", "Mo", "Mo", "Mo", "Mo", "Rh", "Mo", "Mo", "Mo", "Mo", "Mo", "Mo", "Mo", "Mo", "Mo", "Mo", "Mo", "Mo", "Mo"], "cell": [[8.912657, 0.0, 0.0], [4.456328, 7.718587, 0.0], [-1.931076, 0.771859, 22.430559]], "positions": [[-0.899876, 1.56819, 17.293788], [1.415166, 2.71377, 18.515814], [3.637011, 4.006965, 19.220135], [-0.812223, 1.420755, 20.159048], [1.408576, 2.7181, 21.100914], [3.642545, 3.994767, 22.006853], [1.118918, 0.648513, 0.50519], [3.352517, 1.930556, 1.394348], [5.573086, 3.225538, 2.298581], [1.119459, 0.643814, 3.283055], [3.342524, 1.942901, 3.952119], [5.63819, 3.110699, 5.199895], [1.246488, 2.989936, 16.084895], [5.70981, 8.132177, 15.35109], [3.473206, 1.714767, 14.43007], [1.249803, 2.991299, 13.497764], [5.700943, 8.14454, 12.60454], [3.4729, 1.710788, 11.688799], [1.245409, 2.997552, 10.763151], [1.243817, 0.425956, 9.850556], [3.469764, 1.720964, 8.95649], [1.24873, 3.012645, 8.004344], [1.236676, 0.43516, 7.123113], [3.477174, 1.689973, 6.37476], [1.329555, 5.424005, 17.299259], [3.640518, 6.568917, 18.515137], [5.861852, 7.8688, 19.222259], [1.416752, 5.279927, 20.16587], [3.636409, 6.576878, 21.098835], [5.859485, 7.861286, 22.000766], [3.33685, 4.517512, 0.480704], [5.579386, 5.790719, 1.391098], [7.840281, 7.064226, 2.348605], [3.382232, 4.488429, 3.303001], [5.571606, 5.796811, 3.947832], [7.874353, 6.963728, 5.212015], [3.477607, 6.855825, 16.084569], [3.480702, 4.273037, 15.358625], [5.699607, 5.570692, 14.429628], [3.476821, 6.847498, 13.498497], [3.472179, 4.285396, 12.600629], [5.701047, 5.57114, 11.687291], [3.474413, 6.856419, 10.763841], [3.469296, 4.282851, 9.849875], [5.696724, 5.572447, 8.953793], [3.464832, 6.842494, 8.01571], [3.439409, 4.307125, 7.07378], [5.711432, 5.576391, 6.3736], [3.558646, 1.563436, 17.302434], [5.866643, 2.713414, 18.51554], [8.092008, 4.003254, 19.223885], [3.64362, 1.420493, 20.165948], [5.864591, 2.717916, 21.101359], [8.098489, 3.981079, 22.002068], [5.572262, 0.638542, 0.479694], [7.799632, 1.934482, 1.397467], [10.027725, 3.25937, 2.327833], [5.572929, 0.657679, 3.337865], [7.805505, 1.939993, 3.952069], [10.09385, 3.107072, 5.178899], [5.705685, 2.992012, 16.083061], [10.164981, 8.13226, 15.352143], [7.929145, 1.713277, 14.429825], [5.704575, 2.990946, 13.498386], [10.157368, 8.144144, 12.603079], [7.929128, 1.711075, 11.690422], [5.701388, 2.997987, 10.763448], [5.703247, 0.420056, 9.854043], [7.927433, 1.718723, 8.959429], [5.70049, 2.997145, 8.025608], [5.697904, 0.408348, 7.123505], [7.927108, 1.7004, 6.378587], [5.787749, 5.423847, 17.301727], [8.098612, 6.56949, 18.50377], [10.324189, 7.869764, 19.222392], [5.871427, 5.280582, 20.166246], [8.093135, 6.577117, 21.076422], [10.338498, 7.861938, 22.001576], [7.810724, 4.51934, 0.479097], [10.029709, 5.795321, 1.278184], [12.222436, 7.068436, 2.337681], [7.781267, 4.498966, 3.323141], [10.04827, 5.775407, 3.787571], [12.321689, 6.968991, 5.195073], [7.932037, 6.852547, 16.074981], [7.937659, 4.273283, 15.353621], [10.159334, 5.570756, 14.431411], [7.934246, 6.847912, 13.496164], [7.92968, 4.285263, 12.601989], [10.157676, 5.571037, 11.681456], [7.928343, 6.856702, 10.763987], [7.934752, 4.281638, 9.851467], [10.156248, 5.573784, 8.93676], [7.938348, 6.846812, 8.025888], [7.950516, 4.304084, 7.097868], [10.142367, 5.598198, 6.241316]]}}, {"cell": "Σ3(111) tilt boundary with one Rh", "site": "in place of one Mo, 0.0 Å from site 3, 14 neighbours at 2.76–3.28 Å and the next at 4.44", "energy_from_the_grain_eV": -1.138, "k_mesh": [5, 5, 2], "energy_eV": -478319.73587124195, "stress_GPa": [[2.5629, -0.0026, 0.1447], [-0.0026, 2.5485, -0.2363], [0.1447, -0.2363, 1.2984]], "total_site_moment_bohr_magnetons": 0.0, "start_made_by": "relaxation in the learned potential PET-OMat", "start_angstrom": {"symbols": ["Mo", "Mo", "Mo", "Mo", "Mo", "Mo", "Mo", "Mo", "Mo", "Mo", "Mo", "Mo", "Mo", "Mo", "Mo", "Mo", "Mo", "Mo", "Mo", "Mo", "Mo", "Mo", "Mo", "Mo", "Mo", "Mo", "Mo", "Mo", "Mo", "Mo", "Mo", "Mo", "Mo", "Mo", "Mo", "Mo", "Mo", "Mo", "Mo", "Mo", "Mo", "Mo", "Mo", "Mo", "Mo", "Mo", "Mo", "Mo", "Rh", "Mo", "Mo", "Mo", "Mo", "Mo", "Mo", "Mo", "Mo", "Mo", "Mo", "Mo", "Mo", "Mo", "Mo", "Mo", "Mo", "Mo", "Mo", "Mo", "Mo", "Mo", "Mo", "Mo", "Mo", "Mo", "Mo", "Mo", "Mo", "Mo", "Mo", "Mo", "Mo", "Mo", "Mo", "Mo", "Mo", "Mo", "Mo", "Mo", "Mo", "Mo", "Mo", "Mo", "Mo", "Mo", "Mo", "Mo"], "cell": [[8.912657, 0.0, 0.0], [4.456328, 7.718587, 0.0], [-1.931076, 0.771859, 22.430559]], "positions": [[-0.897267, 1.57593, 17.306452], [1.393549, 2.733954, 18.532274], [3.631848, 4.016215, 19.181228], [-0.817569, 1.435704, 20.156233], [1.401012, 2.73947, 21.083152], [3.636832, 4.012058, 21.983897], [1.111571, 0.670285, 0.461031], [3.342511, 1.953636, 1.368854], [5.565219, 3.248922, 2.29896], [1.115277, 0.663086, 3.242781], [3.338351, 1.958876, 3.951648], [5.638218, 3.113258, 5.15945], [1.248435, 2.986054, 16.086505], [5.717755, 8.122964, 15.390167], [3.476436, 1.694129, 14.445638], [1.254987, 2.971378, 13.510739], [5.710204, 8.129098, 12.617352], [3.479071, 1.69051, 11.69361], [1.251531, 2.976803, 10.776146], [1.251759, 0.403182, 9.862859], [3.476783, 1.697657, 8.964501], [1.253188, 2.974524, 8.034295], [1.247098, 0.413362, 7.108877], [3.478971, 1.693981, 6.383881], [1.322632, 5.422278, 17.303837], [3.639015, 6.588885, 18.505101], [5.868629, 7.8899, 19.184909], [1.415722, 5.303411, 20.153764], [3.633609, 6.594964, 21.075734], [5.869918, 7.878953, 21.984105], [3.341939, 4.533481, 0.460759], [5.571367, 5.812607, 1.36513], [7.793205, 7.107301, 2.298603], [3.344098, 4.523263, 3.242204], [5.566947, 5.817944, 3.951397], [7.866219, 6.971785, 5.159434], [3.475869, 6.840252, 16.086428], [3.481541, 4.254497, 15.386803], [5.697597, 5.55796, 14.439536], [3.479276, 6.834128, 13.517832], [3.477047, 4.260041, 12.616654], [5.704007, 5.5529, 11.70287], [3.479779, 6.836148, 10.778944], [3.480223, 4.262307, 9.862946], [5.704477, 5.556931, 8.964726], [3.481476, 6.833556, 8.035373], [3.475114, 4.272477, 7.108556], [5.706935, 5.553647, 6.384001], [3.565072, 1.56662, 17.30521], [5.877011, 2.724708, 18.515811], [8.084717, 4.035513, 19.214253], [3.638284, 1.443845, 20.149845], [5.860343, 2.737882, 21.083611], [8.091684, 4.018884, 21.988229], [5.566767, 0.67423, 0.47084], [7.799968, 1.953578, 1.368126], [10.021251, 3.24856, 2.298389], [5.572057, 0.663275, 3.243758], [7.795304, 1.95886, 3.952316], [10.094153, 3.113184, 5.159269], [5.705834, 2.993054, 16.072683], [10.156745, 8.122478, 15.395157], [7.93108, 1.691686, 14.447496], [5.709554, 2.972913, 13.509925], [10.157597, 8.128538, 12.617796], [7.934469, 1.689291, 11.703939], [5.708171, 2.977021, 10.775562], [5.708984, 0.40285, 9.862495], [7.933374, 1.696936, 8.96556], [5.709575, 2.974581, 8.034672], [5.703341, 0.413402, 7.109159], [7.935037, 1.693952, 6.384482], [5.795311, 5.422327, 17.300748], [8.101272, 6.588501, 18.505083], [10.314044, 7.887502, 19.188107], [5.86428, 5.302321, 20.148346], [8.088499, 6.599723, 21.082969], [10.315396, 7.879506, 21.985057], [7.793821, 4.533593, 0.460106], [10.027654, 5.81221, 1.367804], [12.249625, 7.107544, 2.298314], [7.799685, 4.523039, 3.241473], [10.023289, 5.817246, 3.952613], [12.322596, 6.972097, 5.159808], [7.925489, 6.822381, 16.059131], [7.94557, 4.249821, 15.360518], [10.164068, 5.558692, 14.442533], [7.936963, 6.8284, 13.510416], [7.934937, 4.264487, 12.613197], [10.164984, 5.552932, 11.703232], [7.935945, 6.835618, 10.774843], [7.936771, 4.262032, 9.862902], [10.162087, 5.556768, 8.96527], [7.937554, 6.833601, 8.035275], [7.931433, 4.272469, 7.109563], [10.163158, 5.553899, 6.384843]]}, "relaxed_by_dft_angstrom": {"symbols": ["Mo", "Mo", "Mo", "Mo", "Mo", "Mo", "Mo", "Mo", "Mo", "Mo", "Mo", "Mo", "Mo", "Mo", "Mo", "Mo", "Mo", "Mo", "Mo", "Mo", "Mo", "Mo", "Mo", "Mo", "Mo", "Mo", "Mo", "Mo", "Mo", "Mo", "Mo", "Mo", "Mo", "Mo", "Mo", "Mo", "Mo", "Mo", "Mo", "Mo", "Mo", "Mo", "Mo", "Mo", "Mo", "Mo", "Mo", "Mo", "Rh", "Mo", "Mo", "Mo", "Mo", "Mo", "Mo", "Mo", "Mo", "Mo", "Mo", "Mo", "Mo", "Mo", "Mo", "Mo", "Mo", "Mo", "Mo", "Mo", "Mo", "Mo", "Mo", "Mo", "Mo", "Mo", "Mo", "Mo", "Mo", "Mo", "Mo", "Mo", "Mo", "Mo", "Mo", "Mo", "Mo", "Mo", "Mo", "Mo", "Mo", "Mo", "Mo", "Mo", "Mo", "Mo", "Mo", "Mo"], "cell": [[8.912657, 0.0, 0.0], [4.456328, 7.718587, 0.0], [-1.931076, 0.771859, 22.430559]], "positions": [[-0.901517, 1.584884, 17.293171], [1.402609, 2.747857, 18.532464], [3.623897, 4.027659, 19.205075], [-0.825357, 1.442859, 20.147305], [1.395464, 2.745724, 21.088079], [3.632479, 4.017253, 21.985602], [1.107835, 0.674512, 0.466909], [3.336268, 1.960155, 1.369588], [5.562598, 3.250714, 2.303595], [1.112822, 0.664711, 3.242642], [3.335384, 1.9615, 3.954029], [5.636306, 3.113791, 5.159333], [1.241463, 2.967123, 16.083602], [5.730844, 8.110911, 15.386006], [3.480159, 1.689538, 14.438117], [1.255525, 2.969191, 13.509921], [5.71572, 8.123269, 12.617315], [3.481488, 1.686757, 11.692926], [1.25108, 2.974846, 10.775987], [1.254721, 0.400948, 9.859711], [3.477804, 1.695702, 8.967492], [1.253076, 2.973247, 8.033351], [1.246549, 0.411506, 7.106906], [3.479511, 1.692243, 6.386268], [1.316541, 5.418442, 17.302259], [3.632024, 6.596655, 18.507039], [5.863611, 7.903757, 19.190965], [1.407788, 5.316043, 20.151108], [3.627192, 6.605753, 21.075043], [5.86712, 7.886345, 21.984723], [3.339658, 4.541556, 0.466054], [5.56845, 5.817534, 1.362508], [7.792151, 7.112684, 2.302843], [3.342386, 4.526265, 3.243068], [5.56629, 5.81957, 3.951689], [7.864778, 6.974175, 5.158841], [3.48334, 6.830727, 16.089469], [3.491162, 4.23618, 15.400283], [5.703648, 5.547791, 14.447803], [3.488302, 6.822962, 13.521063], [3.481829, 4.252061, 12.617445], [5.706594, 5.548504, 11.69728], [3.481602, 6.833621, 10.782773], [3.481749, 4.258302, 9.860478], [5.704308, 5.555202, 8.966129], [3.481848, 6.83194, 8.03644], [3.474986, 4.271803, 7.106858], [5.707153, 5.551444, 6.383273], [3.571095, 1.569885, 17.301671], [5.856785, 2.75373, 18.521296], [8.08569, 4.033474, 19.211921], [3.634022, 1.447323, 20.156654], [5.862116, 2.744524, 21.087395], [8.088646, 4.02405, 21.987448], [5.563502, 0.679867, 0.473092], [7.799939, 1.960077, 1.368424], [10.019426, 3.253299, 2.298645], [5.569655, 0.666464, 3.237242], [7.795136, 1.961649, 3.953306], [10.09279, 3.115016, 5.159615], [5.724234, 2.959639, 16.065752], [10.167465, 8.110548, 15.371152], [7.939392, 1.682654, 14.441145], [5.717599, 2.971377, 13.505892], [10.161251, 8.122682, 12.615674], [7.939083, 1.683172, 11.698047], [5.712454, 2.975187, 10.774591], [5.708542, 0.401071, 9.859683], [7.934623, 1.694153, 8.96549], [5.710562, 2.973746, 8.033706], [5.702977, 0.411851, 7.107857], [7.935096, 1.691256, 6.384586], [5.798853, 5.415225, 17.314196], [8.077392, 6.586466, 18.507448], [10.298176, 7.901684, 19.175264], [5.858354, 5.311687, 20.153223], [8.085198, 6.598488, 21.08432], [10.309413, 7.887166, 21.984268], [7.788522, 4.541242, 0.466637], [10.024861, 5.813463, 1.367655], [12.247111, 7.112366, 2.302422], [7.79748, 4.526173, 3.242413], [10.022285, 5.820647, 3.953643], [12.321432, 6.973667, 5.159735], [7.950138, 6.824235, 16.05619], [7.947255, 4.251231, 15.364412], [10.174171, 5.545021, 14.443272], [7.941813, 6.819485, 13.505932], [7.938423, 4.26026, 12.61309], [10.170239, 5.547543, 11.698292], [7.937878, 6.830269, 10.773601], [7.938495, 4.259093, 9.86038], [10.164168, 5.554848, 8.96602], [7.937535, 6.830947, 8.03436], [7.93113, 4.271188, 7.107961], [10.163569, 5.551898, 6.385066]]}}, {"cell": "Σ3(111) tilt boundary with one Rh", "site": "interstitial, 11 neighbours at 2.34–2.91 Å and the next at 3.88", "energy_from_the_grain_eV": -0.747, "k_mesh": [5, 5, 2], "energy_eV": -483286.7430129705, "stress_GPa": [[0.6894, 0.0063, 0.1754], [0.0063, 0.6951, -0.2769], [0.1754, -0.2769, -2.7885]], "total_site_moment_bohr_magnetons": 0.0, "start_made_by": "relaxation in the learned potential PET-OMat", "start_angstrom": {"symbols": ["Mo", "Mo", "Mo", "Mo", "Mo", "Mo", "Mo", "Mo", "Mo", "Mo", "Mo", "Mo", "Mo", "Mo", "Mo", "Mo", "Mo", "Mo", "Mo", "Mo", "Mo", "Mo", "Mo", "Mo", "Mo", "Mo", "Mo", "Mo", "Mo", "Mo", "Mo", "Mo", "Mo", "Mo", "Mo", "Mo", "Mo", "Mo", "Mo", "Mo", "Mo", "Mo", "Mo", "Mo", "Mo", "Mo", "Mo", "Mo", "Mo", "Mo", "Mo", "Mo", "Mo", "Mo", "Mo", "Mo", "Mo", "Mo", "Mo", "Mo", "Mo", "Mo", "Mo", "Mo", "Mo", "Mo", "Mo", "Mo", "Mo", "Mo", "Mo", "Mo", "Mo", "Mo", "Mo", "Mo", "Mo", "Mo", "Mo", "Mo", "Mo", "Mo", "Mo", "Mo", "Mo", "Mo", "Mo", "Mo", "Mo", "Mo", "Mo", "Mo", "Mo", "Mo", "Mo", "Mo", "Rh"], "cell": [[8.912657, 0.0, 0.0], [4.456328, 7.718587, 0.0], [-1.931076, 0.771859, 22.430559]], "positions": [[-0.802813, 1.635157, 17.306856], [1.367786, 2.801827, 18.532503], [3.598201, 4.094397, 19.243328], [-0.836651, 1.515883, 20.257184], [1.36773, 2.798653, 21.122959], [3.604429, 4.079292, 22.04049], [1.086466, 0.736726, 0.526111], [3.30973, 2.009772, 1.410353], [5.53118, 3.304235, 2.338215], [1.086111, 0.717068, 3.292964], [3.307734, 2.012961, 3.974227], [5.631121, 3.12531, 5.168257], [1.282307, 2.929418, 16.061686], [5.738901, 8.067405, 15.327333], [3.48583, 1.665046, 14.338177], [1.278887, 2.933538, 13.473139], [5.731681, 8.08042, 12.56169], [3.492811, 1.661859, 11.642149], [1.275706, 2.941613, 10.731557], [1.275791, 0.369191, 9.824144], [3.497639, 1.666639, 8.931435], [1.275644, 2.942735, 8.009638], [1.267271, 0.384384, 7.080694], [3.499106, 1.665539, 6.377173], [1.330925, 5.323132, 17.335083], [3.581064, 6.66845, 18.521925], [5.821236, 7.947735, 19.238626], [1.373643, 5.342552, 20.260597], [3.624909, 6.640942, 21.143864], [5.828953, 7.934022, 22.039176], [3.304911, 4.579952, 0.526201], [5.551063, 5.861875, 1.419346], [7.75966, 7.16425, 2.337944], [3.311845, 4.573209, 3.291943], [5.53833, 5.870626, 3.97761], [7.859183, 6.984214, 5.168302], [3.50611, 6.795257, 16.034671], [3.515451, 4.217326, 15.333141], [5.736059, 5.506963, 14.407046], [3.530296, 6.779053, 13.443133], [3.508078, 4.230674, 12.563134], [5.731726, 5.513935, 11.65128], [3.5144, 6.794494, 10.718174], [3.503674, 4.227961, 9.824462], [5.728108, 5.523772, 8.933447], [3.505136, 6.800942, 8.006533], [3.495121, 4.243565, 7.080208], [5.729203, 5.523762, 6.378821], [3.454336, 1.638027, 17.272621], [5.827533, 2.794009, 18.558262], [8.043028, 4.094925, 19.249225], [3.584278, 1.51487, 20.249955], [5.824069, 2.826622, 21.150909], [8.051683, 4.08068, 22.042299], [5.523236, 0.736632, 0.525119], [7.765587, 2.024683, 1.422095], [9.988497, 3.304119, 2.339112], [5.537545, 0.716834, 3.293118], [7.763259, 2.016334, 3.978375], [10.089301, 3.12422, 5.16963], [5.736666, 2.915107, 16.071651], [10.186603, 8.086209, 14.946064], [7.977146, 1.665185, 14.344196], [5.735824, 2.964803, 13.451177], [10.187471, 8.087623, 12.441864], [7.969823, 1.662273, 11.643048], [5.732492, 2.954153, 10.721148], [5.731927, 0.369315, 9.809447], [7.957527, 1.66693, 8.931973], [5.732143, 2.943697, 8.005572], [5.722058, 0.385305, 7.07388], [7.958822, 1.664418, 6.379119], [5.782501, 5.437797, 17.302687], [8.06683, 6.662846, 18.541266], [10.286578, 7.937396, 19.641561], [5.825311, 5.371573, 20.190561], [8.026278, 6.64283, 21.147607], [10.284931, 7.936389, 22.168791], [7.761042, 4.590975, 0.515032], [9.980508, 5.862213, 1.421147], [12.216007, 7.164234, 2.358458], [7.767808, 4.575334, 3.292638], [9.988267, 5.870895, 3.978138], [12.31788, 6.982138, 5.173433], [7.973918, 6.800452, 16.055554], [7.965154, 4.215916, 15.338306], [10.18794, 5.492886, 14.349707], [7.938684, 6.777987, 13.447607], [7.957202, 4.229834, 12.564536], [10.187358, 5.502205, 11.643562], [7.949788, 6.79405, 10.719864], [7.960271, 4.228098, 9.82471], [10.183567, 5.521963, 8.932037], [7.959288, 6.801146, 8.005789], [7.951274, 4.243748, 7.078803], [10.185863, 5.522704, 6.378831], [5.77824, 0.292004, 17.298442]]}, "relaxed_by_dft_angstrom": {"symbols": ["Mo", "Mo", "Mo", "Mo", "Mo", "Mo", "Mo", "Mo", "Mo", "Mo", "Mo", "Mo", "Mo", "Mo", "Mo", "Mo", "Mo", "Mo", "Mo", "Mo", "Mo", "Mo", "Mo", "Mo", "Mo", "Mo", "Mo", "Mo", "Mo", "Mo", "Mo", "Mo", "Mo", "Mo", "Mo", "Mo", "Mo", "Mo", "Mo", "Mo", "Mo", "Mo", "Mo", "Mo", "Mo", "Mo", "Mo", "Mo", "Mo", "Mo", "Mo", "Mo", "Mo", "Mo", "Mo", "Mo", "Mo", "Mo", "Mo", "Mo", "Mo", "Mo", "Mo", "Mo", "Mo", "Mo", "Mo", "Mo", "Mo", "Mo", "Mo", "Mo", "Mo", "Mo", "Mo", "Mo", "Mo", "Mo", "Mo", "Mo", "Mo", "Mo", "Mo", "Mo", "Mo", "Mo", "Mo", "Mo", "Mo", "Mo", "Mo", "Mo", "Mo", "Mo", "Mo", "Mo", "Rh"], "cell": [[8.912657, 0.0, 0.0], [4.456328, 7.718587, 0.0], [-1.931076, 0.771859, 22.430559]], "positions": [[-0.82271, 1.621498, 17.310278], [1.355902, 2.815526, 18.544668], [3.58491, 4.096507, 19.269778], [-0.858958, 1.523855, 20.262268], [1.362038, 2.810334, 21.141964], [3.593597, 4.092759, 22.047975], [1.074663, 0.75171, 0.537597], [3.302206, 2.023648, 1.422571], [5.521499, 3.318487, 2.350975], [1.075957, 0.728812, 3.306949], [3.302408, 2.02674, 3.982748], [5.630606, 3.126192, 5.168973], [1.289749, 2.915375, 16.047903], [5.744174, 8.067632, 15.308212], [3.506569, 1.643934, 14.331402], [1.285738, 2.925726, 13.451783], [5.739718, 8.073406, 12.554646], [3.502835, 1.64879, 11.632002], [1.28271, 2.93037, 10.720781], [1.283269, 0.359755, 9.815174], [3.507026, 1.655408, 8.926928], [1.28093, 2.931514, 7.998983], [1.271483, 0.373989, 7.070811], [3.503808, 1.653651, 6.378067], [1.328294, 5.342434, 17.324962], [3.58615, 6.675462, 18.541173], [5.816431, 7.964435, 19.269325], [1.363779, 5.37296, 20.263337], [3.620952, 6.649988, 21.162074], [5.820899, 7.951203, 22.047967], [3.296322, 4.599663, 0.539147], [5.540544, 5.877175, 1.425481], [7.752581, 7.183031, 2.350262], [3.304038, 4.586605, 3.308169], [5.534972, 5.884787, 3.983312], [7.858102, 6.986273, 5.169848], [3.534994, 6.766018, 16.028856], [3.512745, 4.20631, 15.310132], [5.743896, 5.494737, 14.375172], [3.540205, 6.769663, 13.430754], [3.512283, 4.216394, 12.555497], [5.739606, 5.503101, 11.626933], [3.521009, 6.784106, 10.716677], [3.50926, 4.215553, 9.815356], [5.73415, 5.513818, 8.925128], [3.511539, 6.78915, 8.000047], [3.497874, 4.231901, 7.069756], [5.732234, 5.511416, 6.376758], [3.470742, 1.626172, 17.292131], [5.813387, 2.826647, 18.564197], [8.043423, 4.098933, 19.271287], [3.586525, 1.523745, 20.259805], [5.818954, 2.841334, 21.165104], [8.046889, 4.093506, 22.047691], [5.518063, 0.75181, 0.535946], [7.759588, 2.03438, 1.427213], [9.983911, 3.318089, 2.351444], [5.531812, 0.727436, 3.304225], [7.75659, 2.031307, 3.986358], [10.087003, 3.127833, 5.167235], [5.747153, 2.923056, 16.05318], [10.194137, 8.077998, 14.957061], [7.974345, 1.644089, 14.333325], [5.741767, 2.959297, 13.433663], [10.195724, 8.07649, 12.45945], [7.97588, 1.648599, 11.632228], [5.73922, 2.942754, 10.717231], [5.738239, 0.358407, 9.80484], [7.959579, 1.655763, 8.927449], [5.738527, 2.931881, 7.995229], [5.725536, 0.373668, 7.058049], [7.965556, 1.649777, 6.378206], [5.778742, 5.438719, 17.295713], [8.03549, 6.672208, 18.554345], [10.27931, 7.949137, 19.631425], [5.817314, 5.383612, 20.217225], [8.018579, 6.651071, 21.16371], [10.277536, 7.950673, 22.14366], [7.752981, 4.607532, 0.545172], [9.977728, 5.876081, 1.426714], [12.209321, 7.178793, 2.368343], [7.761474, 4.586443, 3.306032], [9.981003, 5.886246, 3.9857], [12.31864, 6.982684, 5.181839], [7.963806, 6.768788, 16.043112], [7.978392, 4.204804, 15.312888], [10.196827, 5.493525, 14.335436], [7.942005, 6.76908, 13.432979], [7.968231, 4.216088, 12.556347], [10.195837, 5.494222, 11.632994], [7.956998, 6.784326, 10.716818], [7.9689, 4.216009, 9.814978], [10.18889, 5.516165, 8.928023], [7.964708, 6.788813, 7.995906], [7.955791, 4.232035, 7.063584], [10.193548, 5.511499, 6.378507], [5.777433, 0.288993, 17.292298]]}}, {"cell": "clean Σ5(310) tilt boundary", "k_mesh": [4, 3, 2], "energy_eV": -536478.7036538422, "stress_GPa": [[3.341, 0.0, -0.0], [0.0, 1.9473, -0.0], [-0.0, -0.0, 0.4191]], "total_site_moment_bohr_magnetons": 0.0, "start_made_by": "relaxation in the learned potential PET-OMat", "start_angstrom": {"symbols": ["Mo", "Mo", "Mo", "Mo", "Mo", "Mo", "Mo", "Mo", "Mo", "Mo", "Mo", "Mo", "Mo", "Mo", "Mo", "Mo", "Mo", "Mo", "Mo", "Mo", "Mo", "Mo", "Mo", "Mo", "Mo", "Mo", "Mo", "Mo", "Mo", "Mo", "Mo", "Mo", "Mo", "Mo", "Mo", "Mo", "Mo", "Mo", "Mo", "Mo", "Mo", "Mo", "Mo", "Mo", "Mo", "Mo", "Mo", "Mo", "Mo", "Mo", "Mo", "Mo", "Mo", "Mo", "Mo", "Mo", "Mo", "Mo", "Mo", "Mo", "Mo", "Mo", "Mo", "Mo", "Mo", "Mo", "Mo", "Mo", "Mo", "Mo", "Mo", "Mo", "Mo", "Mo", "Mo", "Mo", "Mo", "Mo", "Mo", "Mo", "Mo", "Mo", "Mo", "Mo", "Mo", "Mo", "Mo", "Mo", "Mo", "Mo", "Mo", "Mo", "Mo", "Mo", "Mo", "Mo", "Mo", "Mo", "Mo", "Mo", "Mo", "Mo", "Mo", "Mo", "Mo", "Mo", "Mo", "Mo"], "cell": [[9.4533, 0.0, 0.0], [0.0, 9.964653, 0.0], [0.0, 0.0, 18.447028]], "positions": [[1.595761, 3.231498, 14.533209], [3.253524, 1.236072, 15.439747], [3.229547, 4.246029, 16.446156], [1.664673, 2.236497, 17.459469], [0.089123, 0.262707, 18.42249], [3.229547, 3.235501, 0.988775], [1.677974, 1.263132, 1.995184], [1.595761, 4.250032, 2.901722], [3.5426, 2.213315, 4.105708], [1.96705, 0.285889, 13.329222], [2.338338, 3.231498, 12.125236], [0.680576, 1.236072, 11.218698], [3.855652, 4.246029, 10.212289], [2.269427, 2.236497, 9.198976], [0.693877, 0.262707, 8.235955], [3.855652, 3.235501, 7.222642], [2.256126, 1.263132, 6.216233], [2.338338, 4.250032, 5.309695], [3.171311, 8.213825, 14.533209], [4.829074, 6.218399, 15.439747], [4.805097, 9.228356, 16.446156], [3.240223, 7.218823, 17.459469], [1.664673, 5.245033, 18.42249], [4.805097, 8.217828, 0.988775], [3.253524, 6.245458, 1.995184], [3.171311, 9.232358, 2.901722], [5.11815, 7.195641, 4.105708], [3.5426, 5.268216, 13.329222], [3.913888, 8.213825, 12.125236], [2.256126, 6.218399, 11.218698], [5.431202, 9.228356, 10.212289], [3.844977, 7.218823, 9.198976], [2.269427, 5.245033, 8.235955], [5.431202, 8.217828, 7.222642], [3.831676, 6.245458, 6.216233], [3.913888, 9.232358, 5.309695], [4.746861, 3.231498, 14.533209], [6.404624, 1.236072, 15.439747], [6.380647, 4.246029, 16.446156], [4.815773, 2.236497, 17.459469], [3.240223, 0.262707, 18.42249], [6.380647, 3.235501, 0.988775], [4.829074, 1.263132, 1.995184], [4.746861, 4.250032, 2.901722], [6.6937, 2.213315, 4.105708], [5.11815, 0.285889, 13.329222], [5.489438, 3.231498, 12.125236], [3.831676, 1.236072, 11.218698], [7.006752, 4.246029, 10.212289], [5.420527, 2.236497, 9.198976], [3.844977, 0.262707, 8.235955], [7.006752, 3.235501, 7.222642], [5.407226, 1.263132, 6.216233], [5.489438, 4.250032, 5.309695], [6.322411, 8.213825, 14.533209], [7.980174, 6.218399, 15.439747], [7.956197, 9.228356, 16.446156], [6.391323, 7.218823, 17.459469], [4.815773, 5.245033, 18.42249], [7.956197, 8.217828, 0.988775], [6.404624, 6.245458, 1.995184], [6.322411, 9.232358, 2.901722], [8.26925, 7.195641, 4.105708], [6.6937, 5.268216, 13.329222], [7.064988, 8.213825, 12.125236], [5.407226, 6.218399, 11.218698], [8.582302, 9.228356, 10.212289], [6.996077, 7.218823, 9.198976], [5.420527, 5.245033, 8.235955], [8.582302, 8.217828, 7.222642], [6.982776, 6.245458, 6.216233], [7.064988, 9.232358, 5.309695], [7.897961, 3.231498, 14.533209], [0.102424, 1.236072, 15.439747], [0.078447, 4.246029, 16.446156], [7.966873, 2.236497, 17.459469], [6.391323, 0.262707, 18.42249], [0.078447, 3.235501, 0.988775], [7.980174, 1.263132, 1.995184], [7.897961, 4.250032, 2.901722], [0.3915, 2.213315, 4.105708], [8.26925, 0.285889, 13.329222], [8.640538, 3.231498, 12.125236], [6.982776, 1.236072, 11.218698], [0.704552, 4.246029, 10.212289], [8.571627, 2.236497, 9.198976], [6.996077, 0.262707, 8.235955], [0.704552, 3.235501, 7.222642], [8.558326, 1.263132, 6.216233], [8.640538, 4.250032, 5.309695], [0.020211, 8.213825, 14.533209], [1.677974, 6.218399, 15.439747], [1.653997, 9.228356, 16.446156], [0.089123, 7.218823, 17.459469], [7.966873, 5.245033, 18.42249], [1.653997, 8.217828, 0.988775], [0.102424, 6.245458, 1.995184], [0.020211, 9.232358, 2.901722], [1.96705, 7.195641, 4.105708], [0.3915, 5.268216, 13.329222], [0.762788, 8.213825, 12.125236], [8.558326, 6.218399, 11.218698], [2.280102, 9.228356, 10.212289], [0.693877, 7.218823, 9.198976], [8.571627, 5.245033, 8.235955], [2.280102, 8.217828, 7.222642], [0.680576, 6.245458, 6.216233], [0.762788, 9.232358, 5.309695]]}, "relaxed_by_dft_angstrom": {"symbols": ["Mo", "Mo", "Mo", "Mo", "Mo", "Mo", "Mo", "Mo", "Mo", "Mo", "Mo", "Mo", "Mo", "Mo", "Mo", "Mo", "Mo", "Mo", "Mo", "Mo", "Mo", "Mo", "Mo", "Mo", "Mo", "Mo", "Mo", "Mo", "Mo", "Mo", "Mo", "Mo", "Mo", "Mo", "Mo", "Mo", "Mo", "Mo", "Mo", "Mo", "Mo", "Mo", "Mo", "Mo", "Mo", "Mo", "Mo", "Mo", "Mo", "Mo", "Mo", "Mo", "Mo", "Mo", "Mo", "Mo", "Mo", "Mo", "Mo", "Mo", "Mo", "Mo", "Mo", "Mo", "Mo", "Mo", "Mo", "Mo", "Mo", "Mo", "Mo", "Mo", "Mo", "Mo", "Mo", "Mo", "Mo", "Mo", "Mo", "Mo", "Mo", "Mo", "Mo", "Mo", "Mo", "Mo", "Mo", "Mo", "Mo", "Mo", "Mo", "Mo", "Mo", "Mo", "Mo", "Mo", "Mo", "Mo", "Mo", "Mo", "Mo", "Mo", "Mo", "Mo", "Mo", "Mo", "Mo", "Mo"], "cell": [[9.4533, 0.0, 0.0], [0.0, 9.964653, 0.0], [0.0, 0.0, 18.447028]], "positions": [[1.545399, 3.231397, 14.525687], [3.215386, 1.236383, 15.444027], [3.210681, 4.246553, 16.451432], [1.638104, 2.239576, 17.453276], [0.062554, 0.259628, 18.428683], [3.210681, 3.234977, 0.983498], [1.639836, 1.262821, 1.990903], [1.545399, 4.250133, 2.909244], [3.5426, 2.216938, 4.105708], [1.96705, 0.282266, 13.329222], [2.388701, 3.231397, 12.132758], [0.718713, 1.236383, 11.214417], [3.874518, 4.246553, 10.207012], [2.295996, 2.239576, 9.205169], [0.720446, 0.259628, 8.229762], [3.874518, 3.234977, 7.227918], [2.294263, 1.262821, 6.220513], [2.388701, 4.250133, 5.302173], [3.120949, 8.213724, 14.525687], [4.790936, 6.218709, 15.444027], [4.786231, 9.22888, 16.451432], [3.213654, 7.221902, 17.453276], [1.638104, 5.241955, 18.428683], [4.786231, 8.217304, 0.983498], [3.215386, 6.245147, 1.990903], [3.120949, 9.23246, 2.909244], [5.11815, 7.199264, 4.105708], [3.5426, 5.264593, 13.329222], [3.964251, 8.213724, 12.132758], [2.294263, 6.218709, 11.214417], [5.450068, 9.22888, 10.207012], [3.871546, 7.221902, 9.205169], [2.295996, 5.241955, 8.229762], [5.450068, 8.217304, 7.227918], [3.869813, 6.245147, 6.220513], [3.964251, 9.23246, 5.302173], [4.696499, 3.231397, 14.525687], [6.366486, 1.236383, 15.444027], [6.361781, 4.246553, 16.451432], [4.789204, 2.239576, 17.453276], [3.213654, 0.259628, 18.428683], [6.361781, 3.234977, 0.983498], [4.790936, 1.262821, 1.990903], [4.696499, 4.250133, 2.909244], [6.6937, 2.216938, 4.105708], [5.11815, 0.282266, 13.329222], [5.539801, 3.231397, 12.132758], [3.869813, 1.236383, 11.214417], [7.025618, 4.246553, 10.207012], [5.447096, 2.239576, 9.205169], [3.871546, 0.259628, 8.229762], [7.025618, 3.234977, 7.227918], [5.445363, 1.262821, 6.220513], [5.539801, 4.250133, 5.302173], [6.272049, 8.213724, 14.525687], [7.942036, 6.218709, 15.444027], [7.937331, 9.22888, 16.451432], [6.364754, 7.221902, 17.453276], [4.789204, 5.241955, 18.428683], [7.937331, 8.217304, 0.983498], [6.366486, 6.245147, 1.990903], [6.272049, 9.23246, 2.909244], [8.26925, 7.199264, 4.105708], [6.6937, 5.264593, 13.329222], [7.115351, 8.213724, 12.132758], [5.445363, 6.218709, 11.214417], [8.601168, 9.22888, 10.207012], [7.022646, 7.221902, 9.205169], [5.447096, 5.241955, 8.229762], [8.601168, 8.217304, 7.227918], [7.020913, 6.245147, 6.220513], [7.115351, 9.23246, 5.302173], [7.847599, 3.231397, 14.525687], [0.064286, 1.236383, 15.444027], [0.059581, 4.246553, 16.451432], [7.940304, 2.239576, 17.453276], [6.364754, 0.259628, 18.428683], [0.059581, 3.234977, 0.983498], [7.942036, 1.262821, 1.990903], [7.847599, 4.250133, 2.909244], [0.3915, 2.216938, 4.105708], [8.26925, 0.282266, 13.329222], [8.690901, 3.231397, 12.132758], [7.020913, 1.236383, 11.214417], [0.723418, 4.246553, 10.207012], [8.598196, 2.239576, 9.205169], [7.022646, 0.259628, 8.229762], [0.723418, 3.234977, 7.227918], [8.596463, 1.262821, 6.220513], [8.690901, 4.250133, 5.302173], [-0.030151, 8.213724, 14.525687], [1.639836, 6.218709, 15.444027], [1.635131, 9.22888, 16.451432], [0.062554, 7.221902, 17.453276], [7.940304, 5.241955, 18.428683], [1.635131, 8.217304, 0.983498], [0.064286, 6.245147, 1.990903], [-0.030151, 9.23246, 2.909244], [1.96705, 7.199264, 4.105708], [0.3915, 5.264593, 13.329222], [0.813151, 8.213724, 12.132758], [8.596463, 6.218709, 11.214417], [2.298968, 9.22888, 10.207012], [0.720446, 7.221902, 9.205169], [8.598196, 5.241955, 8.229762], [2.298968, 8.217304, 7.227918], [0.718713, 6.245147, 6.220513], [0.813151, 9.23246, 5.302173]]}}, {"cell": "Σ5(310) tilt boundary with one Rh", "site": "in place of one Mo, 0.1 Å from site 2, with like sites only 2.54 Å apart, 13 neighbours at 2.52–3.46 Å and the next at 4.05", "energy_from_the_grain_eV": -0.874, "k_mesh": [4, 3, 2], "energy_eV": -537926.68033159, "stress_GPa": [[3.7081, -0.0688, 0.2059], [-0.0688, 2.4002, 0.151], [0.2059, 0.151, 0.6605]], "total_site_moment_bohr_magnetons": 0.0, "start_made_by": "relaxation in the learned potential PET-OMat", "start_angstrom": {"symbols": ["Mo", "Mo", "Mo", "Mo", "Mo", "Mo", "Mo", "Mo", "Mo", "Mo", "Mo", "Mo", "Mo", "Mo", "Mo", "Mo", "Mo", "Mo", "Mo", "Mo", "Mo", "Mo", "Mo", "Mo", "Mo", "Mo", "Mo", "Mo", "Mo", "Mo", "Mo", "Mo", "Mo", "Mo", "Mo", "Mo", "Mo", "Mo", "Mo", "Mo", "Mo", "Mo", "Mo", "Mo", "Mo", "Mo", "Mo", "Mo", "Mo", "Mo", "Mo", "Mo", "Mo", "Mo", "Mo", "Mo", "Mo", "Mo", "Mo", "Mo", "Mo", "Rh", "Mo", "Mo", "Mo", "Mo", "Mo", "Mo", "Mo", "Mo", "Mo", "Mo", "Mo", "Mo", "Mo", "Mo", "Mo", "Mo", "Mo", "Mo", "Mo", "Mo", "Mo", "Mo", "Mo", "Mo", "Mo", "Mo", "Mo", "Mo", "Mo", "Mo", "Mo", "Mo", "Mo", "Mo", "Mo", "Mo", "Mo", "Mo", "Mo", "Mo", "Mo", "Mo", "Mo", "Mo", "Mo", "Mo"], "cell": [[9.4533, 0.0, 0.0], [0.0, 9.964653, 0.0], [0.0, 0.0, 18.447028]], "positions": [[1.552886, 3.23554, 14.534715], [3.224285, 1.24159, 15.454429], [3.220666, 4.252091, 16.458861], [1.653628, 2.245735, 17.466565], [0.078956, 0.271685, 18.43822], [3.217314, 3.250562, 0.990741], [1.669402, 1.264241, 2.009141], [1.55182, 4.263302, 2.915859], [3.550303, 2.211962, 4.100505], [1.968269, 0.2862, 13.337352], [2.38352, 3.232298, 12.138901], [0.712084, 1.236277, 11.21827], [3.867663, 4.245436, 10.213079], [2.285199, 2.236656, 9.210697], [0.705892, 0.254493, 8.231275], [3.862615, 3.232579, 7.234138], [2.276687, 1.259496, 6.224909], [2.378807, 4.244555, 5.310101], [3.128059, 8.221523, 14.532159], [4.797352, 6.225097, 15.453387], [4.798207, 9.236415, 16.465446], [3.216615, 7.223481, 17.449091], [1.64889, 5.25227, 18.435766], [4.784974, 8.210432, 0.974336], [3.228617, 6.256459, 1.997831], [3.172129, 9.230153, 2.904878], [5.107296, 7.164822, 4.144155], [3.544567, 5.265483, 13.336736], [3.961157, 8.215554, 12.139828], [2.288594, 6.219808, 11.220613], [5.442837, 9.227885, 10.213446], [3.861646, 7.220236, 9.210275], [2.284763, 5.239136, 8.237649], [5.440345, 8.220108, 7.23121], [3.860618, 6.242653, 6.222127], [3.928956, 9.2294, 5.322757], [4.70481, 3.235956, 14.537092], [6.372766, 1.240775, 15.462625], [6.370295, 4.253273, 16.463326], [4.803161, 2.24264, 17.474251], [3.233989, 0.268369, 18.445224], [6.369236, 3.24793, 0.997288], [4.830641, 1.262525, 2.025156], [4.705351, 4.26948, 2.915942], [6.695217, 2.196431, 4.087563], [5.120608, 0.287833, 13.338493], [5.535734, 3.233372, 12.140143], [3.86316, 1.237055, 11.221963], [7.019404, 4.245338, 10.212305], [5.437379, 2.237573, 9.213427], [3.85877, 0.258166, 8.240641], [7.016354, 3.226099, 7.234603], [5.429481, 1.256435, 6.236821], [5.531031, 4.235872, 5.30843], [6.277784, 8.223089, 14.534567], [7.945462, 6.225892, 15.452968], [7.94818, 9.240017, 16.459577], [6.375352, 7.233103, 17.464048], [4.801609, 5.249283, 18.440556], [7.975495, 8.225902, 0.965756], [6.380922, 6.294703, 2.012256], [6.360252, 9.239058, 2.859812], [8.274916, 7.172506, 4.131402], [6.694762, 5.267605, 13.335718], [7.111983, 8.214872, 12.138871], [5.440083, 6.219413, 11.220344], [8.593124, 9.225361, 10.208382], [7.013788, 7.220316, 9.207117], [5.438424, 5.240875, 8.234703], [8.576734, 8.21659, 7.216324], [7.005163, 6.237557, 6.220127], [7.052275, 9.237326, 5.276513], [7.852185, 3.237623, 14.532156], [0.069822, 1.242782, 15.451357], [0.067807, 4.253738, 16.4563], [7.953405, 2.250658, 17.461747], [6.382478, 0.261451, 18.458517], [0.079023, 3.260121, 0.986678], [7.993127, 1.314494, 1.982999], [7.846572, 4.266897, 2.918612], [0.390104, 2.216727, 4.106065], [8.269588, 0.286723, 13.33624], [8.685914, 3.231113, 12.137937], [7.014443, 1.236456, 11.218222], [0.71657, 4.244977, 10.210463], [8.588517, 2.234343, 9.20554], [7.011955, 0.252001, 8.228282], [0.712166, 3.228202, 7.230763], [8.565818, 1.235363, 6.209111], [8.676502, 4.237095, 5.309132], [-0.025907, 8.221922, 14.529196], [1.644758, 6.225464, 15.448378], [1.647522, 9.238468, 16.462641], [0.081783, 7.227138, 17.446876], [7.947173, 5.254185, 18.440864], [1.650342, 8.231745, 0.997426], [0.074175, 6.263838, 1.993358], [-0.03488, 9.241049, 2.90831], [1.960845, 7.203705, 4.105431], [0.392934, 5.265412, 13.334836], [0.808856, 8.214656, 12.13754], [8.590744, 6.218915, 11.21884], [2.29032, 9.227396, 10.213259], [0.708554, 7.2191, 9.209054], [8.588369, 5.240487, 8.232632], [2.280404, 8.213813, 7.235044], [0.709161, 6.238376, 6.223079], [0.793314, 9.228175, 5.301467]]}, "relaxed_by_dft_angstrom": {"symbols": ["Mo", "Mo", "Mo", "Mo", "Mo", "Mo", "Mo", "Mo", "Mo", "Mo", "Mo", "Mo", "Mo", "Mo", "Mo", "Mo", "Mo", "Mo", "Mo", "Mo", "Mo", "Mo", "Mo", "Mo", "Mo", "Mo", "Mo", "Mo", "Mo", "Mo", "Mo", "Mo", "Mo", "Mo", "Mo", "Mo", "Mo", "Mo", "Mo", "Mo", "Mo", "Mo", "Mo", "Mo", "Mo", "Mo", "Mo", "Mo", "Mo", "Mo", "Mo", "Mo", "Mo", "Mo", "Mo", "Mo", "Mo", "Mo", "Mo", "Mo", "Mo", "Rh", "Mo", "Mo", "Mo", "Mo", "Mo", "Mo", "Mo", "Mo", "Mo", "Mo", "Mo", "Mo", "Mo", "Mo", "Mo", "Mo", "Mo", "Mo", "Mo", "Mo", "Mo", "Mo", "Mo", "Mo", "Mo", "Mo", "Mo", "Mo", "Mo", "Mo", "Mo", "Mo", "Mo", "Mo", "Mo", "Mo", "Mo", "Mo", "Mo", "Mo", "Mo", "Mo", "Mo", "Mo", "Mo", "Mo"], "cell": [[9.4533, 0.0, 0.0], [0.0, 9.964653, 0.0], [0.0, 0.0, 18.447028]], "positions": [[1.553496, 3.241306, 14.538638], [3.225276, 1.246668, 15.454694], [3.216946, 4.25587, 16.45701], [1.650063, 2.250296, 17.467784], [0.075287, 0.276844, 18.439487], [3.212736, 3.255689, 0.993537], [1.673997, 1.263804, 2.008813], [1.552903, 4.265921, 2.91811], [3.545055, 2.21203, 4.09894], [1.964935, 0.290314, 13.339204], [2.386945, 3.230291, 12.141192], [0.711766, 1.234779, 11.214217], [3.87027, 4.243894, 10.212545], [2.289208, 2.234745, 9.210543], [0.709878, 0.25363, 8.225799], [3.86645, 3.229556, 7.232508], [2.274999, 1.259154, 6.219904], [2.375076, 4.242092, 5.309315], [3.127167, 8.225849, 14.53113], [4.796076, 6.227584, 15.454191], [4.794942, 9.240507, 16.46064], [3.214814, 7.228579, 17.450138], [1.646153, 5.256392, 18.437903], [4.780652, 8.218571, 0.976136], [3.229679, 6.26452, 1.987666], [3.167873, 9.231104, 2.907924], [5.112538, 7.143966, 4.158986], [3.541059, 5.268684, 13.338691], [3.964009, 8.214877, 12.142585], [2.286432, 6.217381, 11.221219], [5.445773, 9.22662, 10.21479], [3.866711, 7.220183, 9.207494], [2.285828, 5.241036, 8.240848], [5.449883, 8.217954, 7.229456], [3.858774, 6.237912, 6.220848], [3.942861, 9.230127, 5.310236], [4.703977, 3.238929, 14.534693], [6.374319, 1.244696, 15.466799], [6.366854, 4.260119, 16.458905], [4.798344, 2.244053, 17.474605], [3.2319, 0.270294, 18.447213], [6.360184, 3.256498, 1.000593], [4.845907, 1.254599, 2.031098], [4.703127, 4.27847, 2.920672], [6.682163, 2.170697, 4.076868], [5.11895, 0.290391, 13.336256], [5.539484, 3.233255, 12.141261], [3.862132, 1.233606, 11.217652], [7.022766, 4.244009, 10.212293], [5.441974, 2.23566, 9.215982], [3.861063, 0.25686, 8.235401], [7.018486, 3.225194, 7.235517], [5.424113, 1.257352, 6.239727], [5.53033, 4.222748, 5.308987], [6.27417, 8.225064, 14.530825], [7.944785, 6.228288, 15.454393], [7.946133, 9.243613, 16.455123], [6.370455, 7.241019, 17.46453], [4.798061, 5.251204, 18.43965], [7.967043, 8.228135, 0.968784], [6.379689, 6.298883, 2.006404], [6.38181, 9.219078, 2.858397], [8.280565, 7.155015, 4.146036], [6.693996, 5.2696, 13.329822], [7.114599, 8.215602, 12.141662], [5.43782, 6.217238, 11.217932], [8.597202, 9.221946, 10.208798], [7.017273, 7.218727, 9.208108], [5.440516, 5.239055, 8.235511], [8.586539, 8.218395, 7.21422], [7.00034, 6.230615, 6.224113], [7.05463, 9.226655, 5.286976], [7.849065, 3.240429, 14.529224], [0.074364, 1.248787, 15.450959], [0.064836, 4.255698, 16.453647], [7.949374, 2.255226, 17.458501], [6.379657, 0.272706, 18.458632], [0.073003, 3.261288, 0.991169], [7.989613, 1.311199, 1.974872], [7.845722, 4.26453, 2.922292], [0.38367, 2.219324, 4.103864], [8.267703, 0.292132, 13.336723], [8.690338, 3.229887, 12.140686], [7.014416, 1.235465, 11.217091], [0.720069, 4.244174, 10.212774], [8.592241, 2.231607, 9.206093], [7.016819, 0.2549, 8.23196], [0.717467, 3.226522, 7.23265], [8.563166, 1.236817, 6.203106], [8.669379, 4.226913, 5.309225], [-0.031921, 8.22648, 14.527048], [1.645532, 6.229028, 15.451063], [1.643926, 9.241239, 16.45956], [0.076406, 7.231687, 17.44868], [7.945219, 5.258755, 18.442599], [1.644229, 8.236557, 1.000197], [0.071528, 6.267275, 1.990244], [-0.054853, 9.241215, 2.919223], [1.965292, 7.190507, 4.107134], [0.3931, 5.265728, 13.331834], [0.811237, 8.215201, 12.138127], [8.590392, 6.217011, 11.217779], [2.292642, 9.225667, 10.214706], [0.713619, 7.217761, 9.208701], [8.589937, 5.237906, 8.233814], [2.285943, 8.213382, 7.233298], [0.709647, 6.235044, 6.222064], [0.812794, 9.226474, 5.293674]]}}, {"cell": "Σ5(310) tilt boundary with one Rh", "site": "in place of one Mo, 0.2 Å from site 1, 14 neighbours at 2.59–3.38 Å and the next at 4.01", "energy_from_the_grain_eV": -0.769, "k_mesh": [4, 3, 2], "energy_eV": -537926.5751928088, "stress_GPa": [[3.6971, -0.0, 0.0434], [-0.0, 2.3321, -0.0], [0.0434, -0.0, 0.6789]], "total_site_moment_bohr_magnetons": 0.0, "start_made_by": "relaxation in the learned potential PET-OMat", "start_angstrom": {"symbols": ["Mo", "Mo", "Mo", "Mo", "Mo", "Mo", "Mo", "Mo", "Mo", "Mo", "Mo", "Mo", "Mo", "Mo", "Mo", "Mo", "Mo", "Mo", "Mo", "Mo", "Mo", "Mo", "Mo", "Mo", "Mo", "Mo", "Mo", "Mo", "Mo", "Mo", "Mo", "Mo", "Mo", "Mo", "Mo", "Mo", "Mo", "Mo", "Mo", "Mo", "Mo", "Mo", "Mo", "Mo", "Rh", "Mo", "Mo", "Mo", "Mo", "Mo", "Mo", "Mo", "Mo", "Mo", "Mo", "Mo", "Mo", "Mo", "Mo", "Mo", "Mo", "Mo", "Mo", "Mo", "Mo", "Mo", "Mo", "Mo", "Mo", "Mo", "Mo", "Mo", "Mo", "Mo", "Mo", "Mo", "Mo", "Mo", "Mo", "Mo", "Mo", "Mo", "Mo", "Mo", "Mo", "Mo", "Mo", "Mo", "Mo", "Mo", "Mo", "Mo", "Mo", "Mo", "Mo", "Mo", "Mo", "Mo", "Mo", "Mo", "Mo", "Mo", "Mo", "Mo", "Mo", "Mo", "Mo", "Mo"], "cell": [[9.4533, 0.0, 0.0], [0.0, 9.964653, 0.0], [0.0, 0.0, 18.447028]], "positions": [[1.549062, 3.234192, 14.532354], [3.219352, 1.238262, 15.44925], [3.215427, 4.248002, 16.459174], [1.642195, 2.241977, 17.462362], [0.076616, 0.258748, 18.427663], [3.214415, 3.235134, 0.992598], [1.643766, 1.269052, 2.002525], [1.554515, 4.247432, 2.915546], [3.571037, 2.230321, 4.125597], [1.968191, 0.283017, 13.334998], [2.387321, 3.234192, 12.137641], [0.71703, 1.238262, 11.220744], [3.872985, 4.247944, 10.209292], [2.294189, 2.241977, 9.207633], [0.717548, 0.258606, 8.23753], [3.879312, 3.236755, 7.226524], [2.292616, 1.269052, 6.220441], [2.381868, 4.247432, 5.307421], [3.124834, 8.214981, 14.53172], [4.794637, 6.219981, 15.452144], [4.791294, 9.230664, 16.459731], [3.218658, 7.222838, 17.459987], [1.642743, 5.243335, 18.439943], [4.793328, 8.220593, 0.994571], [3.223619, 6.248355, 2.001272], [3.126242, 9.240981, 2.916611], [5.121592, 7.209367, 4.111338], [3.543977, 5.266646, 13.334876], [3.962594, 8.214662, 12.137594], [2.292897, 6.219862, 11.21745], [5.447643, 9.231146, 10.211071], [3.868094, 7.22215, 9.208095], [2.29364, 5.243335, 8.230052], [5.447958, 8.223203, 7.230801], [3.862741, 6.250089, 6.21994], [3.968894, 9.246289, 5.315631], [4.699874, 3.234048, 14.531523], [6.36994, 1.238805, 15.451031], [6.366442, 4.247468, 16.462189], [4.794796, 2.241318, 17.461113], [3.218836, 0.258606, 18.432465], [6.365573, 3.23966, 0.993846], [4.781481, 1.266647, 1.990005], [4.700292, 4.258337, 2.921094], [6.694841, 2.119216, 4.111484], [5.119497, 0.282433, 13.335375], [5.539222, 3.234659, 12.137673], [3.868666, 1.238661, 11.222137], [7.023239, 4.247468, 10.207805], [5.443919, 2.241916, 9.208382], [3.859767, 0.258748, 8.242332], [7.024108, 3.23966, 7.22912], [5.444945, 1.265912, 6.235603], [5.549802, 4.266476, 5.308365], [6.276195, 8.214871, 14.532078], [7.945239, 6.219989, 15.453662], [7.942039, 9.231146, 16.458923], [6.370072, 7.223722, 17.462972], [4.79555, 5.243346, 18.438406], [7.941723, 8.223203, 0.992165], [6.378426, 6.248645, 2.005395], [6.274648, 9.249187, 2.911883], [8.26809, 7.209367, 4.111629], [6.694841, 5.267079, 13.334998], [7.113488, 8.214871, 12.137917], [5.444443, 6.219989, 11.216332], [8.598387, 9.230664, 10.210263], [7.019611, 7.223722, 9.207023], [5.443964, 5.242996, 8.226597], [8.596353, 8.220593, 7.228395], [7.011257, 6.248645, 6.217571], [7.115036, 9.249187, 5.311084], [7.850461, 3.234659, 14.532322], [0.067716, 1.238661, 15.447857], [0.063396, 4.247944, 16.460702], [7.945765, 2.241916, 17.461613], [6.375559, 0.264081, 18.438279], [0.05707, 3.236755, 0.996442], [7.944737, 1.265912, 1.987363], [7.839882, 4.266476, 2.914602], [0.365345, 2.230321, 4.09737], [8.270186, 0.282433, 13.33462], [8.689809, 3.234048, 12.138472], [7.019742, 1.238805, 11.218963], [0.720954, 4.248002, 10.21082], [8.594888, 2.241318, 9.208882], [7.014124, 0.264081, 8.231716], [0.721966, 3.235134, 7.230368], [8.608201, 1.266647, 6.232961], [8.689391, 4.258337, 5.301873], [-0.026211, 8.214662, 14.532401], [1.643485, 6.219862, 15.452544], [1.639612, 9.23071, 16.456745], [0.068289, 7.22215, 17.4619], [7.945719, 5.242996, 18.443398], [1.641902, 8.220762, 0.989975], [0.073642, 6.250089, 2.003026], [-0.03251, 9.246289, 2.907336], [1.968191, 7.207083, 4.111484], [0.392405, 5.266646, 13.335119], [0.811549, 8.214981, 12.138275], [8.595045, 6.219981, 11.21785], [2.296769, 9.23071, 10.213249], [0.717725, 7.222838, 9.210008], [8.594133, 5.243346, 8.231589], [2.29448, 8.220762, 7.232991], [0.712764, 6.248355, 6.221694], [0.810141, 9.240981, 5.306356]]}, "relaxed_by_dft_angstrom": {"symbols": ["Mo", "Mo", "Mo", "Mo", "Mo", "Mo", "Mo", "Mo", "Mo", "Mo", "Mo", "Mo", "Mo", "Mo", "Mo", "Mo", "Mo", "Mo", "Mo", "Mo", "Mo", "Mo", "Mo", "Mo", "Mo", "Mo", "Mo", "Mo", "Mo", "Mo", "Mo", "Mo", "Mo", "Mo", "Mo", "Mo", "Mo", "Mo", "Mo", "Mo", "Mo", "Mo", "Mo", "Mo", "Rh", "Mo", "Mo", "Mo", "Mo", "Mo", "Mo", "Mo", "Mo", "Mo", "Mo", "Mo", "Mo", "Mo", "Mo", "Mo", "Mo", "Mo", "Mo", "Mo", "Mo", "Mo", "Mo", "Mo", "Mo", "Mo", "Mo", "Mo", "Mo", "Mo", "Mo", "Mo", "Mo", "Mo", "Mo", "Mo", "Mo", "Mo", "Mo", "Mo", "Mo", "Mo", "Mo", "Mo", "Mo", "Mo", "Mo", "Mo", "Mo", "Mo", "Mo", "Mo", "Mo", "Mo", "Mo", "Mo", "Mo", "Mo", "Mo", "Mo", "Mo", "Mo", "Mo", "Mo"], "cell": [[9.4533, 0.0, 0.0], [0.0, 9.964653, 0.0], [0.0, 0.0, 18.447028]], "positions": [[1.544559, 3.235376, 14.532066], [3.217926, 1.237802, 15.45019], [3.208111, 4.249079, 16.459647], [1.635448, 2.24324, 17.463915], [0.072772, 0.257021, 18.425188], [3.204731, 3.234124, 0.994867], [1.650188, 1.270628, 2.007114], [1.534298, 4.247179, 2.919252], [3.582862, 2.230318, 4.141108], [1.968191, 0.284291, 13.334997], [2.391824, 3.235376, 12.137929], [0.718456, 1.237802, 11.219805], [3.878404, 4.248974, 10.211696], [2.300935, 2.24324, 9.20608], [0.720856, 0.260491, 8.235964], [3.888035, 3.233738, 7.227279], [2.286194, 1.270628, 6.215852], [2.402084, 4.247179, 5.303715], [3.12073, 8.21642, 14.532625], [4.792847, 6.222094, 15.452946], [4.786133, 9.231797, 16.460684], [3.212376, 7.224689, 17.462009], [1.636214, 5.245521, 18.440389], [4.78846, 8.224656, 0.998413], [3.2209, 6.248772, 1.997175], [3.130341, 9.236391, 2.917322], [5.119242, 7.213792, 4.121064], [3.544999, 5.265803, 13.335709], [3.969423, 8.21555, 12.141158], [2.295607, 6.221811, 11.216168], [5.453, 9.233362, 10.214104], [3.873297, 7.221591, 9.207155], [2.300168, 5.245521, 8.229606], [5.450451, 8.223201, 7.230225], [3.870272, 6.244811, 6.220561], [3.970976, 9.249764, 5.31179], [4.693157, 3.239095, 14.531673], [6.369575, 1.241192, 15.449048], [6.361482, 4.250898, 16.464166], [4.787599, 2.244025, 17.459693], [3.215527, 0.260491, 18.43403], [6.353269, 3.243829, 0.998114], [4.79108, 1.281271, 1.988761], [4.684526, 4.27487, 2.925788], [6.694841, 1.969773, 4.111483], [5.119134, 0.288389, 13.336045], [5.545951, 3.240413, 12.143795], [3.868405, 1.239216, 11.219209], [7.0282, 4.250898, 10.205828], [5.450513, 2.247458, 9.216881], [3.863611, 0.257021, 8.244806], [7.036413, 3.243829, 7.224853], [5.439048, 1.275164, 6.26203], [5.596294, 4.229228, 5.263855], [6.271439, 8.217398, 14.529672], [7.94298, 6.222013, 15.461781], [7.936683, 9.233362, 16.455891], [6.364418, 7.226938, 17.4648], [4.788685, 5.24855, 18.438083], [7.939232, 8.223201, 0.992741], [6.38004, 6.24338, 2.014368], [6.28399, 9.254301, 2.913769], [8.27044, 7.213792, 4.101903], [6.694841, 5.274995, 13.334997], [7.118244, 8.217398, 12.140322], [5.446702, 6.222013, 11.208214], [8.60355, 9.231797, 10.20931], [7.025265, 7.226938, 9.205195], [5.449752, 5.242059, 8.21288], [8.601223, 8.224656, 7.224553], [7.009643, 6.24338, 6.208599], [7.105693, 9.254301, 5.309198], [7.843732, 3.240413, 14.526199], [0.067978, 1.239216, 15.450785], [0.057978, 4.248974, 16.458298], [7.939169, 2.247458, 17.453114], [6.374529, 0.268222, 18.436309], [0.048347, 3.233738, 0.995687], [7.950634, 1.275164, 1.960937], [7.793388, 4.229228, 2.959111], [0.353521, 2.230318, 4.081858], [8.270548, 0.288389, 13.333949], [8.696526, 3.239095, 12.138322], [7.020107, 1.241192, 11.220946], [0.728271, 4.249079, 10.210348], [8.602084, 2.244025, 9.210301], [7.015154, 0.268222, 8.233686], [0.731652, 3.234124, 7.2281], [8.598603, 1.281271, 6.234206], [8.705156, 4.27487, 5.297179], [-0.033041, 8.21555, 14.528836], [1.640776, 6.221811, 15.453827], [1.634076, 9.230515, 16.457537], [0.063086, 7.221591, 17.462839], [7.93993, 5.242059, 18.457115], [1.635189, 8.222786, 0.993056], [0.066111, 6.244811, 2.002406], [-0.034593, 9.249764, 2.911177], [1.968191, 7.201362, 4.111483], [0.391383, 5.265803, 13.334286], [0.815653, 8.21642, 12.13737], [8.596836, 6.222094, 11.217048], [2.302307, 9.230515, 10.212458], [0.724007, 7.224689, 9.207986], [8.600997, 5.24855, 8.231912], [2.301193, 8.222786, 7.229911], [0.715482, 6.248772, 6.225791], [0.806041, 9.236391, 5.305645]]}}, {"cell": "Σ5(310) tilt boundary with one Rh", "site": "in place of one Mo, 0.1 Å from site 3, 13 neighbours at 2.65–3.19 Å and the next at 4.13", "energy_from_the_grain_eV": -0.6, "k_mesh": [4, 3, 2], "energy_eV": -537926.4073526476, "stress_GPa": [[3.7575, -0.0859, -0.042], [-0.0859, 2.2961, 0.2892], [-0.042, 0.2892, 0.5206]], "total_site_moment_bohr_magnetons": 0.0, "start_made_by": "relaxation in the learned potential PET-OMat", "start_angstrom": {"symbols": ["Mo", "Mo", "Mo", "Mo", "Mo", "Mo", "Mo", "Mo", "Mo", "Mo", "Mo", "Mo", "Mo", "Mo", "Mo", "Mo", "Mo", "Mo", "Mo", "Mo", "Mo", "Mo", "Mo", "Mo", "Mo", "Mo", "Mo", "Mo", "Mo", "Mo", "Mo", "Mo", "Mo", "Mo", "Mo", "Mo", "Mo", "Mo", "Mo", "Mo", "Mo", "Mo", "Rh", "Mo", "Mo", "Mo", "Mo", "Mo", "Mo", "Mo", "Mo", "Mo", "Mo", "Mo", "Mo", "Mo", "Mo", "Mo", "Mo", "Mo", "Mo", "Mo", "Mo", "Mo", "Mo", "Mo", "Mo", "Mo", "Mo", "Mo", "Mo", "Mo", "Mo", "Mo", "Mo", "Mo", "Mo", "Mo", "Mo", "Mo", "Mo", "Mo", "Mo", "Mo", "Mo", "Mo", "Mo", "Mo", "Mo", "Mo", "Mo", "Mo", "Mo", "Mo", "Mo", "Mo", "Mo", "Mo", "Mo", "Mo", "Mo", "Mo", "Mo", "Mo", "Mo", "Mo", "Mo", "Mo"], "cell": [[9.4533, 0.0, 0.0], [0.0, 9.964653, 0.0], [0.0, 0.0, 18.447028]], "positions": [[1.55108, 3.240215, 14.531626], [3.216136, 1.248628, 15.457261], [3.214386, 4.264614, 16.455019], [1.641204, 2.25508, 17.457221], [0.069747, 0.276436, 18.443182], [3.180465, 3.296245, 0.961928], [1.673677, 1.284623, 1.987402], [1.549737, 4.254228, 2.905578], [3.556086, 2.153491, 4.157581], [1.97111, 0.285978, 13.335568], [2.390493, 3.229122, 12.138989], [0.718676, 1.233067, 11.220007], [3.876887, 4.238581, 10.211927], [2.296773, 2.230204, 9.209355], [0.718912, 0.250056, 8.237799], [3.877702, 3.222421, 7.229429], [2.294326, 1.24965, 6.224426], [2.405545, 4.219689, 5.291077], [3.128259, 8.226156, 14.537245], [4.791124, 6.230853, 15.451771], [4.788115, 9.24597, 16.461659], [3.217679, 7.24109, 17.469], [1.633679, 5.273689, 18.430347], [4.778091, 8.263639, 1.002799], [3.232637, 6.258108, 2.011518], [3.084243, 9.244741, 2.949469], [5.123131, 7.193798, 4.106791], [3.545767, 5.266606, 13.334894], [3.967292, 8.211014, 12.141927], [2.295163, 6.21344, 11.21858], [5.452142, 9.222305, 10.215717], [3.873058, 7.212082, 9.215041], [2.299398, 5.22856, 8.232015], [5.45263, 8.203733, 7.240216], [3.873537, 6.22774, 6.233396], [3.949867, 9.198052, 5.32636], [4.701648, 3.239582, 14.539767], [6.364703, 1.248794, 15.451938], [6.363636, 4.262733, 16.453966], [4.793568, 2.249213, 17.485192], [3.203783, 0.268067, 18.428268], [6.389221, 3.282028, 0.95905], [4.805774, 1.337968, 1.930221], [4.702049, 4.194552, 2.88742], [6.709752, 2.223945, 4.147133], [5.120362, 0.287609, 13.337037], [5.540842, 3.229495, 12.140646], [3.870013, 1.232899, 11.219745], [7.027183, 4.239156, 10.211836], [5.448914, 2.230775, 9.207543], [3.872967, 0.248764, 8.237918], [7.027261, 3.227396, 7.22899], [5.441266, 1.2466, 6.217165], [5.540239, 4.24465, 5.292327], [6.275422, 8.224636, 14.535017], [7.942218, 6.231024, 15.446433], [7.94567, 9.23684, 16.452475], [6.365285, 7.237082, 17.464963], [4.791496, 5.267243, 18.438411], [7.928219, 8.238516, 1.004477], [6.367715, 6.26578, 2.004765], [6.222627, 9.257372, 2.945322], [8.271129, 7.194115, 4.109121], [6.695182, 5.268016, 13.334377], [7.117987, 8.211756, 12.141345], [5.445903, 6.214637, 11.218258], [8.602653, 9.223247, 10.212121], [7.024874, 7.213097, 9.212183], [5.450501, 5.228881, 8.233522], [8.600548, 8.205392, 7.23331], [7.024914, 6.233737, 6.225546], [7.104435, 9.215149, 5.297278], [7.849333, 3.241283, 14.53111], [0.064647, 1.247984, 15.452772], [0.06263, 4.26162, 16.457439], [7.942973, 2.254637, 17.4569], [6.39821, 0.252497, 18.403677], [0.058036, 3.247393, 0.988724], [7.910517, 1.277536, 1.98484], [7.843781, 4.250093, 2.905038], [0.397356, 2.210164, 4.10227], [8.271612, 0.286687, 13.334367], [8.691999, 3.228941, 12.137361], [7.02059, 1.233243, 11.218686], [0.724804, 4.238777, 10.211001], [8.598731, 2.231798, 9.207583], [7.023258, 0.251578, 8.232929], [0.725189, 3.224486, 7.228283], [8.596048, 1.251524, 6.219243], [8.699018, 4.244853, 5.301149], [-0.024043, 8.224097, 14.533546], [1.641504, 6.231383, 15.44504], [1.632291, 9.238482, 16.454457], [0.064447, 7.239106, 17.463706], [7.947661, 5.270302, 18.429399], [1.632324, 8.24001, 1.001375], [0.069838, 6.26122, 1.999505], [-0.045864, 9.260038, 2.918544], [1.965912, 7.187139, 4.117014], [0.39355, 5.266314, 13.334987], [0.816446, 8.210782, 12.140847], [8.596893, 6.214967, 11.218117], [2.300345, 9.222045, 10.214849], [0.721412, 7.212608, 9.212629], [8.60108, 5.231168, 8.232892], [2.294188, 8.202062, 7.240917], [0.723821, 6.230653, 6.229498], [0.804505, 9.216679, 5.312227]]}, "relaxed_by_dft_angstrom": {"symbols": ["Mo", "Mo", "Mo", "Mo", "Mo", "Mo", "Mo", "Mo", "Mo", "Mo", "Mo", "Mo", "Mo", "Mo", "Mo", "Mo", "Mo", "Mo", "Mo", "Mo", "Mo", "Mo", "Mo", "Mo", "Mo", "Mo", "Mo", "Mo", "Mo", "Mo", "Mo", "Mo", "Mo", "Mo", "Mo", "Mo", "Mo", "Mo", "Mo", "Mo", "Mo", "Mo", "Rh", "Mo", "Mo", "Mo", "Mo", "Mo", "Mo", "Mo", "Mo", "Mo", "Mo", "Mo", "Mo", "Mo", "Mo", "Mo", "Mo", "Mo", "Mo", "Mo", "Mo", "Mo", "Mo", "Mo", "Mo", "Mo", "Mo", "Mo", "Mo", "Mo", "Mo", "Mo", "Mo", "Mo", "Mo", "Mo", "Mo", "Mo", "Mo", "Mo", "Mo", "Mo", "Mo", "Mo", "Mo", "Mo", "Mo", "Mo", "Mo", "Mo", "Mo", "Mo", "Mo", "Mo", "Mo", "Mo", "Mo", "Mo", "Mo", "Mo", "Mo", "Mo", "Mo", "Mo", "Mo", "Mo"], "cell": [[9.4533, 0.0, 0.0], [0.0, 9.964653, 0.0], [0.0, 0.0, 18.447028]], "positions": [[1.546072, 3.246941, 14.52779], [3.213227, 1.254238, 15.458926], [3.209702, 4.269468, 16.452807], [1.63808, 2.263898, 17.455228], [0.070968, 0.280458, 18.439597], [3.172753, 3.299945, 0.966005], [1.674531, 1.295295, 1.981881], [1.550851, 4.250719, 2.910367], [3.58013, 2.10753, 4.17277], [1.968841, 0.287642, 13.333023], [2.394404, 3.228195, 12.140824], [0.71729, 1.231005, 11.220469], [3.880972, 4.235074, 10.211268], [2.301335, 2.225394, 9.208765], [0.72151, 0.244587, 8.241877], [3.885368, 3.218086, 7.227367], [2.292877, 1.242288, 6.227781], [2.413045, 4.196506, 5.280339], [3.129318, 8.231625, 14.539437], [4.791547, 6.237498, 15.450181], [4.783223, 9.253144, 16.465853], [3.210526, 7.245569, 17.469898], [1.629829, 5.277814, 18.431984], [4.772935, 8.27292, 1.005685], [3.232924, 6.258674, 2.012436], [3.082123, 9.254045, 2.958786], [5.122397, 7.1989, 4.094565], [3.540216, 5.270322, 13.335315], [3.971573, 8.208638, 12.145373], [2.294639, 6.20842, 11.214377], [5.454819, 9.218667, 10.217481], [3.875946, 7.207942, 9.214655], [2.303271, 5.22363, 8.224883], [5.455616, 8.1968, 7.240882], [3.87173, 6.222021, 6.229163], [3.94878, 9.187789, 5.327569], [4.697432, 3.242612, 14.53991], [6.361593, 1.254436, 15.450383], [6.35931, 4.265897, 16.450963], [4.791473, 2.2582, 17.477513], [3.206937, 0.276662, 18.439453], [6.379086, 3.286064, 0.967127], [4.821432, 1.363628, 1.908984], [4.698014, 4.183335, 2.887575], [6.7263, 2.20971, 4.141086], [5.118069, 0.286305, 13.334746], [5.542318, 3.230709, 12.141159], [3.868972, 1.228937, 11.21846], [7.030082, 4.235315, 10.211929], [5.453622, 2.22781, 9.208642], [3.876821, 0.244032, 8.237464], [7.032301, 3.225854, 7.228771], [5.442275, 1.237623, 6.220466], [5.539126, 4.239785, 5.292814], [6.276147, 8.230973, 14.536819], [7.941859, 6.237808, 15.446738], [7.939334, 9.244345, 16.453638], [6.358142, 7.238375, 17.464645], [4.78769, 5.275551, 18.441666], [7.92188, 8.246052, 1.006726], [6.371493, 6.268073, 2.004591], [6.203328, 9.264818, 2.963926], [8.270209, 7.195101, 4.108464], [6.689747, 5.271716, 13.33309], [7.121488, 8.210012, 12.145235], [5.445424, 6.210732, 11.214496], [8.605262, 9.219763, 10.213326], [7.028364, 7.210418, 9.212186], [5.453963, 5.225638, 8.231106], [8.604419, 8.200496, 7.233269], [7.023532, 6.227889, 6.224879], [7.100982, 9.214043, 5.299812], [7.845501, 3.246574, 14.52826], [0.062487, 1.253502, 15.451697], [0.056928, 4.267684, 16.454696], [7.937206, 2.25995, 17.457471], [6.394826, 0.256038, 18.404648], [0.048291, 3.252292, 0.980831], [7.914793, 1.282988, 1.981224], [7.844556, 4.246611, 2.905242], [0.403023, 2.199498, 4.098458], [8.270732, 0.285934, 13.329024], [8.695672, 3.230118, 12.138377], [7.018958, 1.231179, 11.218938], [0.728291, 4.235803, 10.212012], [8.603229, 2.22962, 9.209143], [7.027652, 0.249585, 8.235171], [0.732629, 3.222591, 7.2268], [8.599149, 1.248002, 6.225933], [8.709538, 4.236608, 5.297498], [-0.02433, 8.228383, 14.537699], [1.642174, 6.235374, 15.446502], [1.628003, 9.243756, 16.452296], [0.061251, 7.245277, 17.465647], [7.944012, 5.276244, 18.430409], [1.630678, 8.245862, 1.004691], [0.070925, 6.265643, 1.997555], [-0.049598, 9.257177, 2.918695], [1.961432, 7.185992, 4.119264], [0.38751, 5.2758, 13.336667], [0.820861, 8.208246, 12.146437], [8.595559, 6.210994, 11.213316], [2.302255, 9.218054, 10.216973], [0.724674, 7.208214, 9.213044], [8.605166, 5.228629, 8.22886], [2.296164, 8.197467, 7.24185], [0.723736, 6.228195, 6.225902], [0.798031, 9.21451, 5.313234]]}}, {"cell": "clean Σ5(210) tilt boundary", "k_mesh": [4, 5, 2], "energy_eV": -417259.3642981963, "stress_GPa": [[2.1112, -0.0, -0.0], [-0.0, 2.8849, 0.6803], [-0.0, 0.6803, 0.0646]], "total_site_moment_bohr_magnetons": 0.0, "start_made_by": "relaxation in the learned potential PET-OMat", "start_angstrom": {"symbols": ["Mo", "Mo", "Mo", "Mo", "Mo", "Mo", "Mo", "Mo", "Mo", "Mo", "Mo", "Mo", "Mo", "Mo", "Mo", "Mo", "Mo", "Mo", "Mo", "Mo", "Mo", "Mo", "Mo", "Mo", "Mo", "Mo", "Mo", "Mo", "Mo", "Mo", "Mo", "Mo", "Mo", "Mo", "Mo", "Mo", "Mo", "Mo", "Mo", "Mo", "Mo", "Mo", "Mo", "Mo", "Mo", "Mo", "Mo", "Mo", "Mo", "Mo", "Mo", "Mo", "Mo", "Mo", "Mo", "Mo", "Mo", "Mo", "Mo", "Mo", "Mo", "Mo", "Mo", "Mo", "Mo", "Mo", "Mo", "Mo", "Mo", "Mo", "Mo", "Mo", "Mo", "Mo", "Mo", "Mo", "Mo", "Mo", "Mo", "Mo", "Mo", "Mo", "Mo", "Mo"], "cell": [[9.4533, 0.0, 0.0], [0.0, 7.046074, -0.0], [0.0, -3.053299, 20.233088]], "positions": [[2.997783, 3.640136, 15.778866], [1.420515, 1.489416, 16.31053], [2.972782, -0.55738, 17.06934], [1.408091, 4.330616, 17.81642], [2.986838, 2.212335, 18.487894], [1.411616, 0.116367, 19.184777], [2.984653, -1.9943, 19.892651], [1.409103, 5.977842, 0.371061], [2.987166, 3.867176, 1.078935], [1.411288, 1.771207, 1.775817], [2.983641, -0.347074, 2.447291], [1.397232, 4.540922, 3.194372], [2.996065, 2.494126, 3.953182], [1.422233, 0.343406, 4.484846], [1.345103, -1.209489, 15.034734], [1.476311, 3.193314, 13.77445], [9.368434, 0.974636, 13.608447], [1.586668, -1.137845, 12.573951], [9.403434, 3.758377, 11.776877], [1.529087, 1.619054, 11.233586], [9.423526, -0.430827, 10.546249], [1.545776, 4.414369, 9.717463], [9.406837, 2.364488, 9.030125], [1.525684, 0.225165, 8.486834], [0.011118, 5.121387, 7.689761], [1.490684, 3.008906, 6.655264], [9.354061, 0.790228, 6.489261], [2.920653, 5.193031, 5.228978], [6.148883, 3.640136, 15.778866], [4.571615, 1.489416, 16.31053], [6.123882, -0.55738, 17.06934], [4.559191, 4.330616, 17.81642], [6.137938, 2.212335, 18.487894], [4.562716, 0.116367, 19.184777], [6.135753, -1.9943, 19.892651], [4.560203, 5.977842, 0.371061], [6.138266, 3.867176, 1.078935], [4.562388, 1.771207, 1.775817], [6.134741, -0.347074, 2.447291], [4.548332, 4.540922, 3.194372], [6.147165, 2.494126, 3.953182], [4.573333, 0.343406, 4.484846], [4.496203, -1.209489, 15.034734], [4.627411, 3.193314, 13.77445], [3.066234, 0.974636, 13.608447], [4.737768, -1.137845, 12.573951], [3.101234, 3.758377, 11.776877], [4.680187, 1.619054, 11.233586], [3.121326, -0.430827, 10.546249], [4.696876, 4.414369, 9.717463], [3.104637, 2.364488, 9.030125], [4.676784, 0.225165, 8.486834], [3.162218, 5.121387, 7.689761], [4.641784, 3.008906, 6.655264], [3.051861, 0.790228, 6.489261], [6.071753, 5.193031, 5.228978], [9.299983, 3.640136, 15.778866], [7.722715, 1.489416, 16.31053], [9.274982, -0.55738, 17.06934], [7.710291, 4.330616, 17.81642], [9.289038, 2.212335, 18.487894], [7.713816, 0.116367, 19.184777], [9.286853, -1.9943, 19.892651], [7.711303, 5.977842, 0.371061], [9.289366, 3.867176, 1.078935], [7.713488, 1.771207, 1.775817], [9.285841, -0.347074, 2.447291], [7.699432, 4.540922, 3.194372], [9.298265, 2.494126, 3.953182], [7.724433, 0.343406, 4.484846], [7.647303, -1.209489, 15.034734], [7.778511, 3.193314, 13.77445], [6.217334, 0.974636, 13.608447], [7.888868, -1.137845, 12.573951], [6.252334, 3.758377, 11.776877], [7.831287, 1.619054, 11.233586], [6.272426, -0.430827, 10.546249], [7.847976, 4.414369, 9.717463], [6.255737, 2.364488, 9.030125], [7.827884, 0.225165, 8.486834], [6.313318, 5.121387, 7.689761], [7.792884, 3.008906, 6.655264], [6.202961, 0.790228, 6.489261], [9.222853, 5.193031, 5.228978]]}, "relaxed_by_dft_angstrom": {"symbols": ["Mo", "Mo", "Mo", "Mo", "Mo", "Mo", "Mo", "Mo", "Mo", "Mo", "Mo", "Mo", "Mo", "Mo", "Mo", "Mo", "Mo", "Mo", "Mo", "Mo", "Mo", "Mo", "Mo", "Mo", "Mo", "Mo", "Mo", "Mo", "Mo", "Mo", "Mo", "Mo", "Mo", "Mo", "Mo", "Mo", "Mo", "Mo", "Mo", "Mo", "Mo", "Mo", "Mo", "Mo", "Mo", "Mo", "Mo", "Mo", "Mo", "Mo", "Mo", "Mo", "Mo", "Mo", "Mo", "Mo", "Mo", "Mo", "Mo", "Mo", "Mo", "Mo", "Mo", "Mo", "Mo", "Mo", "Mo", "Mo", "Mo", "Mo", "Mo", "Mo", "Mo", "Mo", "Mo", "Mo", "Mo", "Mo", "Mo", "Mo", "Mo", "Mo", "Mo", "Mo"], "cell": [[9.4533, 0.0, 0.0], [0.0, 7.046074, 0.0], [0.0, -3.053299, 20.233088]], "positions": [[2.954539, 3.603822, 15.80185], [1.395892, 1.450351, 16.31299], [2.915157, -0.58458, 17.067866], [1.364966, 4.325785, 17.814678], [2.950247, 2.198098, 18.488725], [1.375812, 0.106427, 19.184645], [2.944017, -1.994581, 19.902513], [1.368467, 5.978123, 0.361198], [2.951362, 3.877115, 1.079066], [1.374697, 1.785444, 1.774987], [2.940516, -0.342243, 2.449033], [1.339607, 4.568123, 3.195846], [2.971442, 2.533191, 3.950722], [1.378989, 0.37972, 4.461862], [1.226199, -1.214053, 15.004457], [1.498674, 3.257589, 13.785637], [9.393061, 1.011698, 13.588055], [1.709827, -1.13447, 12.574357], [9.481789, 3.753177, 11.771745], [1.596245, 1.622353, 11.228971], [9.508416, -0.436899, 10.548384], [1.630666, 4.420441, 9.715327], [9.473995, 2.361189, 9.034741], [1.604039, 0.230365, 8.491966], [0.134277, 5.118012, 7.689355], [1.515311, 2.971844, 6.675657], [9.376424, 0.725953, 6.478075], [2.801749, 5.197595, 5.259254], [6.105639, 3.603822, 15.80185], [4.546992, 1.450351, 16.31299], [6.066257, -0.58458, 17.067866], [4.516066, 4.325785, 17.814678], [6.101347, 2.198098, 18.488725], [4.526912, 0.106427, 19.184645], [6.095117, -1.994581, 19.902513], [4.519567, 5.978123, 0.361198], [6.102462, 3.877115, 1.079066], [4.525797, 1.785444, 1.774987], [6.091616, -0.342243, 2.449033], [4.490707, 4.568123, 3.195846], [6.122542, 2.533191, 3.950722], [4.530089, 0.37972, 4.461862], [4.377299, -1.214053, 15.004457], [4.649774, 3.257589, 13.785637], [3.090861, 1.011698, 13.588055], [4.860927, -1.13447, 12.574357], [3.179589, 3.753177, 11.771745], [4.747345, 1.622353, 11.228971], [3.206216, -0.436899, 10.548384], [4.781766, 4.420441, 9.715327], [3.171795, 2.361189, 9.034741], [4.755139, 0.230365, 8.491966], [3.285377, 5.118012, 7.689355], [4.666411, 2.971844, 6.675657], [3.074224, 0.725953, 6.478075], [5.952849, 5.197595, 5.259254], [9.256739, 3.603822, 15.80185], [7.698092, 1.450351, 16.31299], [9.217357, -0.58458, 17.067866], [7.667166, 4.325785, 17.814678], [9.252447, 2.198098, 18.488725], [7.678012, 0.106427, 19.184645], [9.246217, -1.994581, 19.902513], [7.670667, 5.978123, 0.361198], [9.253562, 3.877115, 1.079066], [7.676897, 1.785444, 1.774987], [9.242716, -0.342243, 2.449033], [7.641807, 4.568123, 3.195846], [9.273642, 2.533191, 3.950722], [7.681189, 0.37972, 4.461862], [7.528399, -1.214053, 15.004457], [7.800874, 3.257589, 13.785637], [6.241961, 1.011698, 13.588055], [8.012027, -1.13447, 12.574357], [6.330689, 3.753177, 11.771745], [7.898445, 1.622353, 11.228971], [6.357316, -0.436899, 10.548384], [7.932866, 4.420441, 9.715327], [6.322895, 2.361189, 9.034741], [7.906239, 0.230365, 8.491966], [6.436477, 5.118012, 7.689355], [7.817511, 2.971844, 6.675657], [6.225324, 0.725953, 6.478075], [9.103949, 5.197595, 5.259254]]}}, {"cell": "Σ5(210) tilt boundary with one Rh", "site": "in place of one Mo, 0.2 Å from site 1, 12 neighbours at 2.52–3.15 Å and the next at 4.16", "energy_from_the_grain_eV": -1.75, "k_mesh": [4, 5, 2], "energy_eV": -418708.211100662, "stress_GPa": [[2.6419, 0.0667, -0.2282], [0.0667, 2.9904, 0.2617], [-0.2282, 0.2617, 0.769]], "total_site_moment_bohr_magnetons": 0.0, "start_made_by": "relaxation in the learned potential PET-OMat", "start_angstrom": {"symbols": ["Mo", "Mo", "Mo", "Mo", "Mo", "Mo", "Mo", "Mo", "Mo", "Mo", "Mo", "Mo", "Mo", "Mo", "Mo", "Mo", "Mo", "Mo", "Mo", "Mo", "Mo", "Mo", "Mo", "Mo", "Mo", "Mo", "Rh", "Mo", "Mo", "Mo", "Mo", "Mo", "Mo", "Mo", "Mo", "Mo", "Mo", "Mo", "Mo", "Mo", "Mo", "Mo", "Mo", "Mo", "Mo", "Mo", "Mo", "Mo", "Mo", "Mo", "Mo", "Mo", "Mo", "Mo", "Mo", "Mo", "Mo", "Mo", "Mo", "Mo", "Mo", "Mo", "Mo", "Mo", "Mo", "Mo", "Mo", "Mo", "Mo", "Mo", "Mo", "Mo", "Mo", "Mo", "Mo", "Mo", "Mo", "Mo", "Mo", "Mo", "Mo", "Mo", "Mo", "Mo"], "cell": [[9.4533, 0.0, 0.0], [0.0, 7.046074, 0.0], [0.0, -3.053299, 20.233088]], "positions": [[2.946839, 3.579315, 15.817865], [1.386024, 1.42346, 16.318741], [2.891901, -0.616196, 17.082813], [1.345949, 4.296098, 17.82901], [2.931031, 2.165592, 18.499177], [1.354464, 0.074526, 19.197744], [2.92017, -2.029173, 19.916831], [1.342471, 5.940023, 0.380008], [2.924043, 3.841428, 1.088257], [1.347336, 1.744044, 1.793893], [2.916859, -0.382685, 2.457355], [1.30236, 4.526096, 3.223091], [2.932268, 2.484589, 3.947518], [1.356046, 0.328798, 4.485603], [1.186432, -1.220583, 15.001471], [1.518386, 3.269574, 13.79155], [9.420346, 1.025324, 13.576635], [1.764441, -1.114422, 12.579456], [9.524985, 3.76742, 11.767347], [1.637364, 1.646506, 11.224171], [9.558417, -0.403433, 10.543355], [1.681143, 4.45025, 9.714839], [9.517354, 2.395068, 8.979995], [1.650761, 0.271221, 8.506587], [0.217957, 5.208849, 7.726792], [1.518763, 3.124509, 6.701264], [9.3774, 0.861702, 6.487215], [2.740578, 5.198448, 5.267082], [6.099278, 3.581082, 15.817805], [4.537477, 1.423895, 16.318876], [6.044747, -0.615301, 17.080967], [4.498325, 4.297182, 17.826987], [6.082466, 2.165211, 18.498827], [4.507412, 0.075217, 19.197589], [6.072052, -2.03069, 19.912633], [4.493637, 5.942109, 0.377347], [6.076689, 3.841667, 1.089559], [4.498296, 1.746823, 1.787243], [6.053737, -0.382137, 2.457737], [4.457335, 4.530831, 3.213082], [6.096071, 2.497606, 3.94574], [4.50709, 0.352716, 4.50202], [4.335434, -1.220448, 15.0035], [4.671037, 3.265196, 13.792387], [3.117343, 1.024109, 13.598351], [4.9226, -1.118798, 12.58174], [3.220774, 3.774143, 11.781626], [4.79054, 1.640685, 11.233904], [3.266728, -0.416742, 10.558517], [4.838065, 4.444099, 9.722486], [3.212962, 2.393, 9.043309], [4.796925, 0.263868, 8.477852], [3.36623, 5.184363, 7.705549], [4.678831, 3.013884, 6.708898], [3.056587, 0.820124, 6.486099], [5.882064, 5.223167, 5.285449], [9.249596, 3.579374, 15.819104], [7.688996, 1.424423, 16.319955], [9.194753, -0.616398, 17.082311], [7.649515, 4.2974, 17.828907], [9.232881, 2.163385, 18.50274], [7.658499, 0.074222, 19.199393], [9.223723, -2.030073, 19.917894], [7.646454, 5.941981, 0.379957], [9.225713, 3.839349, 1.104366], [7.650678, 1.746865, 1.792853], [9.216385, -0.369451, 2.477401], [7.611533, 4.531229, 3.233556], [9.246552, 2.490744, 3.991232], [7.649928, 0.33964, 4.471218], [7.48927, -1.218737, 14.999586], [7.823258, 3.267958, 13.791885], [6.269979, 1.024383, 13.59494], [8.073937, -1.12155, 12.575943], [6.373117, 3.767414, 11.777711], [7.945946, 1.641982, 11.22357], [6.403636, -0.41809, 10.55957], [7.992551, 4.440544, 9.717127], [6.381136, 2.380463, 9.031539], [7.9477, 0.253056, 8.500898], [6.525157, 5.169584, 7.715278], [7.804879, 3.140738, 6.274593], [6.263201, 0.819965, 6.488955], [9.049434, 5.240803, 5.273583]]}, "relaxed_by_dft_angstrom": {"symbols": ["Mo", "Mo", "Mo", "Mo", "Mo", "Mo", "Mo", "Mo", "Mo", "Mo", "Mo", "Mo", "Mo", "Mo", "Mo", "Mo", "Mo", "Mo", "Mo", "Mo", "Mo", "Mo", "Mo", "Mo", "Mo", "Mo", "Rh", "Mo", "Mo", "Mo", "Mo", "Mo", "Mo", "Mo", "Mo", "Mo", "Mo", "Mo", "Mo", "Mo", "Mo", "Mo", "Mo", "Mo", "Mo", "Mo", "Mo", "Mo", "Mo", "Mo", "Mo", "Mo", "Mo", "Mo", "Mo", "Mo", "Mo", "Mo", "Mo", "Mo", "Mo", "Mo", "Mo", "Mo", "Mo", "Mo", "Mo", "Mo", "Mo", "Mo", "Mo", "Mo", "Mo", "Mo", "Mo", "Mo", "Mo", "Mo", "Mo", "Mo", "Mo", "Mo", "Mo", "Mo"], "cell": [[9.4533, 0.0, 0.0], [0.0, 7.046074, 0.0], [0.0, -3.053299, 20.233088]], "positions": [[2.953684, 3.565765, 15.822946], [1.387485, 1.411538, 16.317682], [2.892993, -0.625396, 17.081353], [1.347367, 4.283101, 17.833485], [2.93012, 2.15277, 18.503164], [1.353429, 0.061, 19.196617], [2.91747, -2.04413, 19.915803], [1.342256, 5.924274, 0.385602], [2.919514, 3.826399, 1.091548], [1.343642, 1.720672, 1.793876], [2.913405, -0.394458, 2.469299], [1.311124, 4.497117, 3.231631], [2.920362, 2.453235, 3.940883], [1.364258, 0.298988, 4.514027], [1.197952, -1.242939, 15.000625], [1.530501, 3.255391, 13.790677], [9.412643, 1.025339, 13.562523], [1.730198, -1.093732, 12.572986], [9.52444, 3.798097, 11.768426], [1.638132, 1.667297, 11.21468], [9.550222, -0.379991, 10.526551], [1.682438, 4.46617, 9.712692], [9.521412, 2.425171, 8.986028], [1.653003, 0.292321, 8.48073], [0.206194, 5.229833, 7.713686], [1.519206, 3.132415, 6.667553], [9.384567, 0.927934, 6.492025], [2.772908, 5.18849, 5.264556], [6.107767, 3.568297, 15.825381], [4.539399, 1.413293, 16.317284], [6.047797, -0.624363, 17.078179], [4.500065, 4.285917, 17.832148], [6.080856, 2.152149, 18.503814], [4.505771, 0.062472, 19.196754], [6.068104, -2.044857, 19.913317], [4.49318, 5.924598, 0.382943], [6.070511, 3.825922, 1.091105], [4.496353, 1.727449, 1.785854], [6.061181, -0.39282, 2.467679], [4.469223, 4.505117, 3.221944], [6.08523, 2.464097, 3.945189], [4.508456, 0.318862, 4.503532], [4.357558, -1.244049, 15.001322], [4.685852, 3.257183, 13.793799], [3.112641, 1.022188, 13.585948], [4.891724, -1.100227, 12.57839], [3.221502, 3.80753, 11.793959], [4.792448, 1.663278, 11.237071], [3.252264, -0.386898, 10.55525], [4.835057, 4.464972, 9.727714], [3.218123, 2.425368, 9.047528], [4.7899, 0.286415, 8.489754], [3.347531, 5.217743, 7.711974], [4.682911, 3.071639, 6.704935], [3.067828, 0.895561, 6.488225], [5.922046, 5.216624, 5.269311], [9.256523, 3.566352, 15.823942], [7.691011, 1.411304, 16.320341], [9.196594, -0.626181, 17.080111], [7.651456, 4.284771, 17.834647], [9.231498, 2.149785, 18.508], [7.656942, 0.059995, 19.202895], [9.220968, -2.043456, 19.917971], [7.645845, 5.927406, 0.387446], [9.22121, 3.822923, 1.110778], [7.646564, 1.724926, 1.799353], [9.218906, -0.38339, 2.490355], [7.621284, 4.504739, 3.23915], [9.237567, 2.456979, 3.984015], [7.65032, 0.311014, 4.511064], [7.508046, -1.23886, 14.996104], [7.839116, 3.254389, 13.793713], [6.264725, 1.02652, 13.583368], [8.042219, -1.104028, 12.561364], [6.374685, 3.800879, 11.78694], [7.947161, 1.663629, 11.217108], [6.398919, -0.388448, 10.547586], [7.990731, 4.456412, 9.703484], [6.379907, 2.407034, 9.033967], [7.93978, 0.283253, 8.475356], [6.505744, 5.19978, 7.707438], [7.792867, 3.136495, 6.2763], [6.234917, 0.870141, 6.499197], [9.083519, 5.233919, 5.263858]]}}, {"cell": "Σ5(210) tilt boundary with one Rh", "site": "in place of one Mo, 0.2 Å from site 4, 12 neighbours at 2.50–3.25 Å and the next at 3.85", "energy_from_the_grain_eV": -1.515, "k_mesh": [4, 5, 2], "energy_eV": -418707.9826933787, "stress_GPa": [[2.4719, 0.0403, 0.2576], [0.0403, 3.1752, 0.1379], [0.2576, 0.1379, 0.0784]], "total_site_moment_bohr_magnetons": 0.0, "start_made_by": "relaxation in the learned potential PET-OMat", "start_angstrom": {"symbols": ["Mo", "Mo", "Mo", "Mo", "Mo", "Mo", "Mo", "Mo", "Mo", "Mo", "Mo", "Mo", "Mo", "Mo", "Mo", "Mo", "Mo", "Mo", "Mo", "Mo", "Mo", "Mo", "Mo", "Mo", "Rh", "Mo", "Mo", "Mo", "Mo", "Mo", "Mo", "Mo", "Mo", "Mo", "Mo", "Mo", "Mo", "Mo", "Mo", "Mo", "Mo", "Mo", "Mo", "Mo", "Mo", "Mo", "Mo", "Mo", "Mo", "Mo", "Mo", "Mo", "Mo", "Mo", "Mo", "Mo", "Mo", "Mo", "Mo", "Mo", "Mo", "Mo", "Mo", "Mo", "Mo", "Mo", "Mo", "Mo", "Mo", "Mo", "Mo", "Mo", "Mo", "Mo", "Mo", "Mo", "Mo", "Mo", "Mo", "Mo", "Mo", "Mo", "Mo", "Mo"], "cell": [[9.4533, 0.0, 0.0], [0.0, 7.046074, 0.0], [0.0, -3.053299, 20.233088]], "positions": [[2.989698, 3.577131, 15.820945], [1.433356, 1.422032, 16.318384], [2.97518, -0.621772, 17.088722], [1.413981, 4.28649, 17.832773], [2.99577, 2.156746, 18.500122], [1.420929, 0.063412, 19.19984], [2.992778, -2.041391, 19.917632], [1.416022, 5.925467, 0.380653], [2.994706, 3.829643, 1.089825], [1.420597, 1.729065, 1.789958], [2.987645, -0.392084, 2.460509], [1.394152, 4.513992, 3.238596], [3.007409, 2.474244, 3.941489], [1.413098, 0.302292, 4.496007], [1.336501, -1.218307, 15.020668], [1.479039, 3.293548, 13.795706], [9.36039, 1.04419, 13.559205], [1.579624, -1.082256, 12.581714], [9.414082, 3.807219, 11.781102], [1.519378, 1.682601, 11.225392], [9.420615, -0.371495, 10.553485], [1.55492, 4.472287, 9.754537], [9.402858, 2.468234, 8.998127], [1.539658, 0.316692, 8.507819], [0.005618, 5.20553, 7.797113], [1.480239, 3.016381, 6.286069], [9.358094, 0.777799, 6.492121], [2.963674, 5.182102, 5.260536], [6.141898, 3.577131, 15.820945], [4.584474, 1.422635, 16.317156], [6.127654, -0.621772, 17.088722], [4.565925, 4.287894, 17.829753], [6.149184, 2.156746, 18.500122], [4.573268, 0.066037, 19.195647], [6.144058, -2.041391, 19.917632], [4.568418, 5.929038, 0.371135], [6.15183, 3.829643, 1.089825], [4.572477, 1.73238, 1.779748], [6.144205, -0.392084, 2.460509], [4.551417, 4.518613, 3.19092], [6.161539, 2.474244, 3.941489], [4.565798, 0.338502, 4.483362], [4.490074, -1.220697, 15.022545], [4.631444, 3.285419, 13.795858], [3.057691, 1.042869, 13.587553], [4.732268, -1.08242, 12.580324], [3.118854, 3.80568, 11.797039], [4.676208, 1.676759, 11.228054], [3.118525, -0.377766, 10.551225], [4.693965, 4.481871, 9.719768], [3.102541, 2.439101, 9.035558], [4.687432, 0.26808, 8.492422], [3.092953, 5.185719, 7.720054], [4.63374, 3.065361, 6.787068], [3.052487, 0.782316, 6.490247], [6.016474, 5.182102, 5.260536], [9.292448, 3.575378, 15.822617], [7.735592, 1.422032, 16.318384], [9.278067, -0.623059, 17.091995], [7.717869, 4.28649, 17.832773], [9.299127, 2.153985, 18.502128], [7.725607, 0.063412, 19.19984], [9.295068, -2.046108, 19.919516], [7.720814, 5.925467, 0.380653], [9.299918, 3.827054, 1.099132], [7.724357, 1.729065, 1.789958], [9.292575, -0.40156, 2.481339], [7.708682, 4.513992, 3.238596], [9.311124, 2.470602, 3.946097], [7.718498, 0.302292, 4.496007], [7.643647, -1.218307, 15.020668], [7.783849, 3.293548, 13.795706], [6.209789, 1.042869, 13.587553], [7.884912, -1.082256, 12.581714], [6.25601, 3.80568, 11.797039], [7.833038, 1.682601, 11.225392], [6.269405, -0.377766, 10.551225], [7.833009, 4.472287, 9.754537], [6.249875, 2.439101, 9.035558], [7.835206, 0.316692, 8.507819], [6.371583, 5.185719, 7.720054], [7.787241, 3.016381, 6.286069], [6.210401, 0.782316, 6.490247], [9.216724, 5.184738, 5.340896]]}, "relaxed_by_dft_angstrom": {"symbols": ["Mo", "Mo", "Mo", "Mo", "Mo", "Mo", "Mo", "Mo", "Mo", "Mo", "Mo", "Mo", "Mo", "Mo", "Mo", "Mo", "Mo", "Mo", "Mo", "Mo", "Mo", "Mo", "Mo", "Mo", "Rh", "Mo", "Mo", "Mo", "Mo", "Mo", "Mo", "Mo", "Mo", "Mo", "Mo", "Mo", "Mo", "Mo", "Mo", "Mo", "Mo", "Mo", "Mo", "Mo", "Mo", "Mo", "Mo", "Mo", "Mo", "Mo", "Mo", "Mo", "Mo", "Mo", "Mo", "Mo", "Mo", "Mo", "Mo", "Mo", "Mo", "Mo", "Mo", "Mo", "Mo", "Mo", "Mo", "Mo", "Mo", "Mo", "Mo", "Mo", "Mo", "Mo", "Mo", "Mo", "Mo", "Mo", "Mo", "Mo", "Mo", "Mo", "Mo", "Mo"], "cell": [[9.4533, 0.0, 0.0], [0.0, 7.046074, 0.0], [0.0, -3.053299, 20.233088]], "positions": [[2.959376, 3.546733, 15.831441], [1.403165, 1.391901, 16.314626], [2.903984, -0.651417, 17.088846], [1.36392, 4.262008, 17.838247], [2.950294, 2.126207, 18.502018], [1.377459, 0.035192, 19.196699], [2.945744, -2.069857, 19.914793], [1.371229, 5.898245, 0.381922], [2.949278, 3.800409, 1.091432], [1.373146, 1.695952, 1.785526], [2.952095, -0.41479, 2.462038], [1.356706, 4.482175, 3.232277], [2.963355, 2.431808, 3.933405], [1.391616, 0.268056, 4.505929], [1.195647, -1.239622, 15.001514], [1.525735, 3.289979, 13.799784], [9.400107, 1.055916, 13.535254], [1.690634, -1.050579, 12.568329], [9.488171, 3.856819, 11.785392], [1.600074, 1.718822, 11.208072], [9.509644, -0.331638, 10.542223], [1.649744, 4.507533, 9.734862], [9.479975, 2.512532, 9.000729], [1.582393, 0.317105, 8.480594], [0.023103, 5.227068, 7.791196], [1.477586, 3.062192, 6.236301], [9.380455, 0.849408, 6.49066], [2.902212, 5.173997, 5.242658], [6.1116, 3.55428, 15.830795], [4.551836, 1.39368, 16.308956], [6.056585, -0.649624, 17.089786], [4.514964, 4.262338, 17.836882], [6.103803, 2.127945, 18.50177], [4.530328, 0.039013, 19.192609], [6.093592, -2.07206, 19.920163], [4.52482, 5.897022, 0.380205], [6.102765, 3.79874, 1.092137], [4.530089, 1.702143, 1.781859], [6.103895, -0.421139, 2.476424], [4.520308, 4.482796, 3.211242], [6.118169, 2.42771, 3.94181], [4.534575, 0.29431, 4.501609], [4.347073, -1.237313, 15.010566], [4.673416, 3.276842, 13.804224], [3.095423, 1.056936, 13.578139], [4.85341, -1.051549, 12.58643], [3.191952, 3.857606, 11.807136], [4.755595, 1.71506, 11.237057], [3.203134, -0.332285, 10.555443], [4.788268, 4.523727, 9.740568], [3.171976, 2.491904, 9.03402], [4.752745, 0.313676, 8.504476], [3.27343, 5.24859, 7.73786], [4.660049, 3.127828, 6.800194], [3.057087, 0.882529, 6.505336], [5.976242, 5.167918, 5.27789], [9.265656, 3.546144, 15.835677], [7.70241, 1.394069, 16.316238], [9.209712, -0.649269, 17.091883], [7.667204, 4.262398, 17.838367], [9.252168, 2.124823, 18.507577], [7.67983, 0.035987, 19.201352], [9.245451, -2.073546, 19.914682], [7.673959, 5.896977, 0.386329], [9.251145, 3.796034, 1.098831], [7.678573, 1.693877, 1.79313], [9.251088, -0.424281, 2.476804], [7.678863, 4.478252, 3.243489], [9.272319, 2.423367, 3.93353], [7.697434, 0.251219, 4.517072], [7.508692, -1.233933, 15.006057], [7.826983, 3.297843, 13.809413], [6.247544, 1.060314, 13.589693], [7.999367, -1.051272, 12.571956], [6.334532, 3.852535, 11.81205], [7.916179, 1.727565, 11.231351], [6.353371, -0.331001, 10.556446], [7.923369, 4.511656, 9.765486], [6.322949, 2.489065, 9.04026], [7.895891, 0.367143, 8.513641], [6.478719, 5.240237, 7.721153], [7.762912, 3.047617, 6.238452], [6.210756, 0.83434, 6.500138], [9.210197, 5.175511, 5.304367]]}}, {"cell": "Σ5(210) tilt boundary with one Rh", "site": "in place of one Mo, 0.2 Å from site 3, 12 neighbours at 2.51–3.24 Å and the next at 3.85", "energy_from_the_grain_eV": -1.512, "k_mesh": [4, 5, 2], "energy_eV": -418707.9797321729, "stress_GPa": [[2.483, 0.0372, 0.2565], [0.0372, 3.1633, 0.3739], [0.2565, 0.3739, 0.1645]], "total_site_moment_bohr_magnetons": 0.0, "start_made_by": "relaxation in the learned potential PET-OMat", "start_angstrom": {"symbols": ["Mo", "Mo", "Mo", "Mo", "Mo", "Mo", "Mo", "Mo", "Mo", "Mo", "Mo", "Mo", "Mo", "Mo", "Mo", "Mo", "Mo", "Mo", "Mo", "Mo", "Mo", "Mo", "Mo", "Mo", "Mo", "Mo", "Mo", "Mo", "Mo", "Mo", "Mo", "Mo", "Mo", "Mo", "Mo", "Mo", "Mo", "Mo", "Mo", "Mo", "Mo", "Mo", "Mo", "Mo", "Mo", "Mo", "Mo", "Mo", "Mo", "Mo", "Mo", "Mo", "Mo", "Mo", "Mo", "Rh", "Mo", "Mo", "Mo", "Mo", "Mo", "Mo", "Mo", "Mo", "Mo", "Mo", "Mo", "Mo", "Mo", "Mo", "Mo", "Mo", "Mo", "Mo", "Mo", "Mo", "Mo", "Mo", "Mo", "Mo", "Mo", "Mo", "Mo", "Mo"], "cell": [[9.4533, 0.0, 0.0], [0.0, 7.046074, 0.0], [0.0, -3.053299, 20.233088]], "positions": [[2.990763, 3.591476, 15.810908], [1.433373, 1.440138, 16.318785], [2.976224, -0.598355, 17.081191], [1.414824, 4.310629, 17.828181], [2.996824, 2.184198, 18.496105], [1.422167, 0.093138, 19.19744], [2.993601, -2.010741, 19.913161], [1.417317, 5.962204, 0.382959], [2.987184, 3.861104, 1.078662], [1.421376, 1.767848, 1.793188], [2.988676, -0.355099, 2.465571], [1.400316, 4.55296, 3.246458], [3.003887, 2.537154, 3.956373], [1.414697, 0.344256, 4.487077], [1.338973, -1.219446, 15.019977], [1.480343, 3.273252, 13.790316], [9.359541, 1.018652, 13.582771], [1.581167, -1.121804, 12.582941], [9.411729, 3.764205, 11.776635], [1.525107, 1.633772, 11.236231], [9.419404, -0.424195, 10.552463], [1.542864, 4.431853, 9.734787], [9.40185, 2.372665, 9.038122], [1.536331, 0.257047, 8.494327], [0.044406, 5.136929, 7.715601], [1.482639, 3.00948, 6.637237], [9.351901, 0.756233, 6.48043], [3.014533, 5.214011, 5.268702], [6.141347, 3.591855, 15.809975], [4.58466, 1.439786, 16.319285], [6.126966, -0.598235, 17.079264], [4.566182, 4.313344, 17.824934], [6.148026, 2.18577, 18.498019], [4.573595, 0.093733, 19.196737], [6.143967, -2.008371, 19.917152], [4.567691, 5.966622, 0.372064], [6.148817, 3.866536, 1.090596], [4.574511, 1.774496, 1.79208], [6.141474, -0.349903, 2.46331], [4.54232, 4.554061, 3.180542], [6.160023, 2.564159, 3.973968], [4.570981, 0.387624, 4.470222], [4.48798, -1.219475, 15.014452], [4.632429, 3.270687, 13.789069], [3.059037, 1.018652, 13.582771], [4.735877, -1.12373, 12.572191], [3.114234, 3.764205, 11.776635], [4.677587, 1.633558, 11.226479], [3.119625, -0.424195, 10.552463], [4.702564, 4.430723, 9.702236], [3.101664, 2.372665, 9.038122], [4.68775, 0.228652, 8.488557], [3.117928, 5.136929, 7.715601], [4.649094, 2.978498, 6.689993], [3.062086, 0.756233, 6.48043], [6.065623, 5.217636, 5.20643], [9.291931, 3.591476, 15.810908], [7.735387, 1.439786, 16.319285], [9.277709, -0.598355, 17.081191], [7.716767, 4.313344, 17.824934], [9.299229, 2.184198, 18.496105], [7.72404, 0.093733, 19.196737], [9.294334, -2.010741, 19.913161], [7.720244, 5.966622, 0.372064], [9.31045, 3.861104, 1.078662], [7.721542, 1.774496, 1.79208], [9.294272, -0.355099, 2.465571], [7.711613, 4.554061, 3.180542], [9.316159, 2.537154, 3.956373], [7.711713, 0.387624, 4.470222], [7.643267, -1.219475, 15.014452], [7.781557, 3.270687, 13.789069], [6.209289, 1.016719, 13.575538], [7.879758, -1.12373, 12.572191], [6.262981, 3.761764, 11.774063], [7.825928, 1.633558, 11.226479], [6.269514, -0.432176, 10.537819], [7.836465, 4.430723, 9.702236], [6.251757, 2.372001, 9.033191], [7.838213, 0.228652, 8.488557], [6.307817, 5.145193, 7.658833], [7.769485, 2.978498, 6.689993], [6.206993, 0.752559, 6.478599], [9.116714, 5.214011, 5.268702]]}, "relaxed_by_dft_angstrom": {"symbols": ["Mo", "Mo", "Mo", "Mo", "Mo", "Mo", "Mo", "Mo", "Mo", "Mo", "Mo", "Mo", "Mo", "Mo", "Mo", "Mo", "Mo", "Mo", "Mo", "Mo", "Mo", "Mo", "Mo", "Mo", "Mo", "Mo", "Mo", "Mo", "Mo", "Mo", "Mo", "Mo", "Mo", "Mo", "Mo", "Mo", "Mo", "Mo", "Mo", "Mo", "Mo", "Mo", "Mo", "Mo", "Mo", "Mo", "Mo", "Mo", "Mo", "Mo", "Mo", "Mo", "Mo", "Mo", "Mo", "Rh", "Mo", "Mo", "Mo", "Mo", "Mo", "Mo", "Mo", "Mo", "Mo", "Mo", "Mo", "Mo", "Mo", "Mo", "Mo", "Mo", "Mo", "Mo", "Mo", "Mo", "Mo", "Mo", "Mo", "Mo", "Mo", "Mo", "Mo", "Mo"], "cell": [[9.4533, 0.0, 0.0], [0.0, 7.046074, 0.0], [0.0, -3.053299, 20.233088]], "positions": [[2.958824, 3.563167, 15.825578], [1.39667, 1.411547, 16.321801], [2.907783, -0.627629, 17.083801], [1.364066, 4.283086, 17.837692], [2.950507, 2.148926, 18.502601], [1.377766, 0.05773, 19.202164], [2.947433, -2.047764, 19.910842], [1.373465, 5.9271, 0.380278], [2.943477, 3.820544, 1.084485], [1.377454, 1.717484, 1.790891], [2.955903, -0.3936, 2.470166], [1.366269, 4.511534, 3.223916], [2.970364, 2.469422, 3.941687], [1.390451, 0.276944, 4.507869], [1.210795, -1.236746, 15.009676], [1.511692, 3.278245, 13.797561], [9.397742, 1.039425, 13.553811], [1.695968, -1.084275, 12.577272], [9.482739, 3.814226, 11.783965], [1.595826, 1.68584, 11.234678], [9.500139, -0.376733, 10.544479], [1.621804, 4.484988, 9.73609], [9.47282, 2.426872, 9.028339], [1.599679, 0.317537, 8.496256], [0.143925, 5.200098, 7.70147], [1.478141, 3.104965, 6.190814], [9.365419, 0.819384, 6.486769], [2.887151, 5.201541, 5.247075], [6.109514, 3.560362, 15.824463], [4.547558, 1.410181, 16.317498], [6.05791, -0.630622, 17.087333], [4.514054, 4.281749, 17.836751], [6.10064, 2.15164, 18.500328], [4.530423, 0.057731, 19.199594], [6.096479, -2.042577, 19.923793], [4.523282, 5.924681, 0.384851], [6.101292, 3.831415, 1.094832], [4.533761, 1.722257, 1.804603], [6.106389, -0.38966, 2.474193], [4.504632, 4.50079, 3.213134], [6.116136, 2.505682, 3.967655], [4.557587, 0.290009, 4.516155], [4.36504, -1.236178, 15.010999], [4.666473, 3.281932, 13.799867], [3.092146, 1.042526, 13.573951], [4.852409, -1.080774, 12.584805], [3.179813, 3.815803, 11.788481], [4.753492, 1.679664, 11.239304], [3.202855, -0.367974, 10.563468], [4.786847, 4.48074, 9.722512], [3.170045, 2.43717, 9.033342], [4.743084, 0.285505, 8.503305], [3.238445, 5.205629, 7.741602], [4.66252, 3.049575, 6.739756], [3.084787, 0.858152, 6.482457], [6.122123, 5.18215, 5.187578], [9.260615, 3.56502, 15.826511], [7.699081, 1.410802, 16.319679], [9.210124, -0.627445, 17.079858], [7.664867, 4.284783, 17.834705], [9.253826, 2.148496, 18.498951], [7.679149, 0.061333, 19.197739], [9.246064, -2.045399, 19.909002], [7.673988, 5.929673, 0.378501], [9.25975, 3.82291, 1.082531], [7.673701, 1.737995, 1.79386], [9.255891, -0.387199, 2.472292], [7.683794, 4.515708, 3.188247], [9.279995, 2.485606, 3.947266], [7.693133, 0.345008, 4.489428], [7.507579, -1.237426, 15.004824], [7.818848, 3.279419, 13.798174], [6.246213, 1.040854, 13.57698], [8.004709, -1.081896, 12.576046], [6.335822, 3.810925, 11.784087], [7.901109, 1.679293, 11.229201], [6.354088, -0.385629, 10.549925], [7.916673, 4.474727, 9.702212], [6.317194, 2.420087, 9.043835], [7.887801, 0.266251, 8.492665], [6.369488, 5.199196, 7.688641], [7.818494, 3.04135, 6.733461], [6.207944, 0.823288, 6.496117], [9.097237, 5.195325, 5.274359]]}}], "run_times": ["r²SCAN equation of state in the DFT code (1 atoms): 13 s on 16 vCPUs (Intel Xeon).", "vibrations with the learned potential PET-OMat (128 atoms): 84 s on 16 vCPUs (AMD EPYC).", "search for sites, and vibrations, with the learned potential PET-OMat, 4 runs (84 to 128 atoms): 135 to 187 s each on 16 vCPUs (AMD EPYC).", "r²SCAN relaxation, 10 runs (84 to 128 atoms): 46 to 1,592 s each on 16 vCPUs (AMD EPYC, Intel Xeon).", "search for the boundary's structure with the learned potential PET-OMat, 3 runs (84 to 108 atoms): 34 to 50 s each on 16 vCPUs (AMD EPYC).", "r²SCAN relaxation, 4 runs (96 to 97 atoms): 144 to 511 s each on 60 vCPUs (AMD EPYC)."]}